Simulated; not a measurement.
{"material": "Ta in W at 650 K", "family": "solutes at the grain boundaries of liners, plugs and other chip metals", "design": {"metal": "W", "solute": "Ta", "kelvin": 650}, "subject": "A solute's segregation to high-angle grain boundaries of a metal", "method": "The DFT code: r²SCAN with PAW at 420 eV and Gaussian smearing of 0.2 eV, extrapolated to none, with spin where the host is Co, and a starting spin on solutes that may keep one. One solute lies in a crystal of 96 to 128 atoms, or at one of three high-angle boundaries in a periodic bicrystal of 80 to 112. The learned potential PET-OMat (or PET-MAD, for Ti, and for O and F in Co, Mo and W) picks up to four sites at each, and DFT relaxes them. The boundaries' widths, the harmonic vibrations and the thermal expansion come from such a potential. White and Coghlan's isotherm combines the sites. Each energy is corrected, from DFT's stress, for the strain that the cell would release if the grain could swell or the boundary widen. The boundary's stiffness is the potential's.", "check_against_measurements": {"summary": "No usable free energy of one solute was found measured in any of these metals, so the checks are on others. On fourteen pairs in Cu, Ni, Al, Pt and Nb, the change between two solutes was 0.28 eV off, against 0.46 for predicting no change, and on ten in Fe it was 0.55 against 0.35, mostly since P and S were 1.1 and 0.7 eV too strong, with nearly every large change in the right direction. The measured values were about 0.6 of ours, so the error grows with the strength. Four pairs in hcp metals were checked, which is too few for a verdict. Ca and Y in Mg (−0.37 and −0.25 eV) were near the −0.32 and −0.27 that we derived from single boundaries' profiles (Mouhib 2024, whose own value from the peak is about −0.16, and Robson 2016). Co and Cr in Zr were too strong by 1.2 and 0.5 eV, against tracer diffusion's −0.07 and 0 (Corvalán Moya 2007), and the cause is unchecked. In an as-grown Ru film, which needn't be at equilibrium, one impurity that segregates in our calculation wasn't enriched at the boundaries (Wang and co-workers). Nothing checks the deepest site or the added volume, and the clean boundaries' energies, which the reports print, failed a check against hot metals, by threefold in W and Mo.", "properties": {"free energy of segregation to the boundaries": {"bar": "unchecked", "least_change_taken_as_resolved": "0.7 eV"}}, "failed": {"a clean boundary's energy": "an error in a change of 0.60 in the logarithm, against a bar of 0.30 and 0.50 for predicting no change"}}, "limits": "Three ordered boundaries stand for a polycrystal's. The sites fill independently, so solutes neither attract nor repel one another, beyond their own images 5 to 10 Å away. Whether the solute would dissolve or precipitate isn't tested. A site is set aside if the boundary rebuilds around it and stays so without the solute. In the small cell one grain can slide about 1 Å towards a solute. Such sites are kept, and their number is rough. A solute with no preference comes out near −0.05 eV, since the sites that are counted can make several monolayers. The boundaries in Ti, hcp Co and Au include twins or other boundaries of low energy, since some that are more general rebuild in the potential. r²SCAN in the DFT code gives hcp Co a fault of −75 mJ/m², against a measured 27 (Korner 1983), and magnetises Pd, which is held nonmagnetic here. The causes are unchecked. A solute with spin starts from one state in each cell, and no lower one is sought. In test cells of non-magnetic metals, of which only Cu's had a grain boundary, other starts lowered none by more than 0.13 eV, except Co in Au (0.7 eV). At the twist boundaries of Ti and hcp Co, the k-mesh lacks some of the cell's symmetry along its long axis, which the DFT code may warn of. The effect wasn't measured.", "values": [{"property": "volume that one dissolved atom adds", "value": 1.65, "unit": "Å³"}, {"property": "free energy of segregation to the boundaries", "value": -0.15, "unit": "eV"}, {"property": "segregation energy at the deepest site that was calculated", "value": -0.241, "unit": "eV"}], "free_energy_of_segregation_eV_by_kelvin": {"400": -0.151, "500": -0.149, "600": -0.149, "700": -0.151, "800": -0.154, "900": -0.158}, "report": "W is bcc here, with a = 3.169 Å and a bulk modulus of 320 GPa.\nIn the grain, Ta (in place of one W, 14 neighbours at 2.76–3.17 Å and the next at 4.49) changes the volume by +1.65 Å³, or +10% of one W atom's. The learned potential PET-OMat relaxed that cell, and r²SCAN's forces on it were too small to ask for a further step.\nThe energy to move one Ta from the grain to each site, without vibrations, so that a negative one attracts it. The learned potential PET-OMat picked and first relaxed these sites, and r²SCAN in the DFT code relaxed them further wherever its forces asked for that. A site's number names a place in that clean boundary, and is the same for every solute in this metal. Its count can take in other sites that are nearly alike.\n  Σ3(111) tilt, clean 2.58 J/m² at 0 K:\n    -0.22 eV, counted as 5.7 sites/nm² (in place of one W, 0.0 Å from site 3, 14 neighbours at 2.89–3.28 Å and the next at 4.48)\n    -0.01 eV, counted as 11.5 sites/nm² (in place of one W, 0.1 Å from site 2, 13 neighbours at 2.72–3.24 Å and the next at 3.90)\n    +0.05 eV, counted as 11.5 sites/nm² (in place of one W, 0.0 Å from site 4, 14 neighbours at 2.76–3.19 Å and the next at 4.48)\n  Σ5(310) tilt, clean 2.38 J/m² at 0 K:\n    -0.11 eV, counted as 6.3 sites/nm² (in place of one W, 0.0 Å from site 2, 14 neighbours at 2.71–3.36 Å and the next at 4.23)\n    +0.12 eV, counted as 12.6 sites/nm² (in place of one W, 0.0 Å from site 4, 14 neighbours at 2.68–3.33 Å and the next at 4.40)\n    +0.14 eV, counted as 12.6 sites/nm² (in place of one W, 0.0 Å from site 3, 13 neighbours at 2.71–3.20 Å and the next at 3.99)\n  Σ5(210) tilt, clean 2.93 J/m² at 0 K:\n    -0.24 eV, counted as 4.5 sites/nm² (in place of one W, 0.1 Å from site 7, 14 neighbours at 2.74–3.33 Å and the next at 4.12)\n    -0.11 eV, counted as 4.5 sites/nm² (in place of one W, 0.3 Å from site 1, 13 neighbours at 2.58–3.61 Å and the next at 3.94)\n    -0.03 eV, counted as 4.5 sites/nm² (in place of one W, 0.1 Å from site 10, with like sites only 2.83 Å apart, 14 neighbours at 2.73–3.21 Å and the next at 4.37)\n    Sites set aside, since the metal stayed rebuilt in the potential once the solute was gone: 2.\nTo the three boundaries together, at 650 K and a quarter of a monolayer, the free energy of segregation is -0.15 eV. It would be -0.12 without the vibrations and thermal expansion, which are the learned potential's, on the structures that it relaxed.", "cells": [{"cell": "clean grain", "k_mesh": [6, 6, 6], "energy_eV": -1330853.9643856292, "stress_GPa": [[0.0317, 0.0, -0.0], [0.0, 0.0317, 0.0], [-0.0, 0.0, 0.0317]], "total_site_moment_bohr_magnetons": 0.0, "start_made_by": "the ideal lattice", "start_angstrom": {"symbols": ["W", "W", "W", "W", "W", "W", "W", "W", "W", "W", "W", "W", "W", "W", "W", "W", "W", "W", "W", "W", "W", "W", "W", "W", "W", "W", "W", "W", "W", "W", "W", "W", "W", "W", "W", "W", "W", "W", "W", "W", "W", "W", "W", "W", "W", "W", "W", "W", "W", "W", "W", "W", "W", "W", "W", "W", "W", "W", "W", "W", "W", "W", "W", "W", "W", "W", "W", "W", "W", "W", "W", "W", "W", "W", "W", "W", "W", "W", "W", "W", "W", "W", "W", "W", "W", "W", "W", "W", "W", "W", "W", "W", "W", "W", "W", "W", "W", "W", "W", "W", "W", "W", "W", "W", "W", "W", "W", "W", "W", "W", "W", "W", "W", "W", "W", "W", "W", "W", "W", "W", "W", "W", "W", "W", "W", "W", "W", "W"], "cell": [[12.6752, 0.0, 0.0], [0.0, 12.6752, 0.0], [0.0, 0.0, 12.6752]], "positions": [[0.0, 0.0, 0.0], [1.5844, 1.5844, 1.5844], [0.0, 0.0, 3.1688], [1.5844, 1.5844, 4.7532], [0.0, 0.0, 6.3376], [1.5844, 1.5844, 7.922], [0.0, 0.0, 9.5064], [1.5844, 1.5844, 11.0908], [0.0, 3.1688, 0.0], [1.5844, 4.7532, 1.5844], [0.0, 3.1688, 3.1688], [1.5844, 4.7532, 4.7532], [0.0, 3.1688, 6.3376], [1.5844, 4.7532, 7.922], [0.0, 3.1688, 9.5064], [1.5844, 4.7532, 11.0908], [0.0, 6.3376, 0.0], [1.5844, 7.922, 1.5844], [0.0, 6.3376, 3.1688], [1.5844, 7.922, 4.7532], [0.0, 6.3376, 6.3376], [1.5844, 7.922, 7.922], [0.0, 6.3376, 9.5064], [1.5844, 7.922, 11.0908], [0.0, 9.5064, 0.0], [1.5844, 11.0908, 1.5844], [0.0, 9.5064, 3.1688], [1.5844, 11.0908, 4.7532], [0.0, 9.5064, 6.3376], [1.5844, 11.0908, 7.922], [0.0, 9.5064, 9.5064], [1.5844, 11.0908, 11.0908], [3.1688, 0.0, 0.0], [4.7532, 1.5844, 1.5844], [3.1688, 0.0, 3.1688], [4.7532, 1.5844, 4.7532], [3.1688, 0.0, 6.3376], [4.7532, 1.5844, 7.922], [3.1688, 0.0, 9.5064], [4.7532, 1.5844, 11.0908], [3.1688, 3.1688, 0.0], [4.7532, 4.7532, 1.5844], [3.1688, 3.1688, 3.1688], [4.7532, 4.7532, 4.7532], [3.1688, 3.1688, 6.3376], [4.7532, 4.7532, 7.922], [3.1688, 3.1688, 9.5064], [4.7532, 4.7532, 11.0908], [3.1688, 6.3376, 0.0], [4.7532, 7.922, 1.5844], [3.1688, 6.3376, 3.1688], [4.7532, 7.922, 4.7532], [3.1688, 6.3376, 6.3376], [4.7532, 7.922, 7.922], [3.1688, 6.3376, 9.5064], [4.7532, 7.922, 11.0908], [3.1688, 9.5064, 0.0], [4.7532, 11.0908, 1.5844], [3.1688, 9.5064, 3.1688], [4.7532, 11.0908, 4.7532], [3.1688, 9.5064, 6.3376], [4.7532, 11.0908, 7.922], [3.1688, 9.5064, 9.5064], [4.7532, 11.0908, 11.0908], [6.3376, 0.0, 0.0], [7.922, 1.5844, 1.5844], [6.3376, 0.0, 3.1688], [7.922, 1.5844, 4.7532], [6.3376, 0.0, 6.3376], [7.922, 1.5844, 7.922], [6.3376, 0.0, 9.5064], [7.922, 1.5844, 11.0908], [6.3376, 3.1688, 0.0], [7.922, 4.7532, 1.5844], [6.3376, 3.1688, 3.1688], [7.922, 4.7532, 4.7532], [6.3376, 3.1688, 6.3376], [7.922, 4.7532, 7.922], [6.3376, 3.1688, 9.5064], [7.922, 4.7532, 11.0908], [6.3376, 6.3376, 0.0], [7.922, 7.922, 1.5844], [6.3376, 6.3376, 3.1688], [7.922, 7.922, 4.7532], [6.3376, 6.3376, 6.3376], [7.922, 7.922, 7.922], [6.3376, 6.3376, 9.5064], [7.922, 7.922, 11.0908], [6.3376, 9.5064, 0.0], [7.922, 11.0908, 1.5844], [6.3376, 9.5064, 3.1688], [7.922, 11.0908, 4.7532], [6.3376, 9.5064, 6.3376], [7.922, 11.0908, 7.922], [6.3376, 9.5064, 9.5064], [7.922, 11.0908, 11.0908], [9.5064, 0.0, 0.0], [11.0908, 1.5844, 1.5844], [9.5064, 0.0, 3.1688], [11.0908, 1.5844, 4.7532], [9.5064, 0.0, 6.3376], [11.0908, 1.5844, 7.922], [9.5064, 0.0, 9.5064], [11.0908, 1.5844, 11.0908], [9.5064, 3.1688, 0.0], [11.0908, 4.7532, 1.5844], [9.5064, 3.1688, 3.1688], [11.0908, 4.7532, 4.7532], [9.5064, 3.1688, 6.3376], [11.0908, 4.7532, 7.922], [9.5064, 3.1688, 9.5064], [11.0908, 4.7532, 11.0908], [9.5064, 6.3376, 0.0], [11.0908, 7.922, 1.5844], [9.5064, 6.3376, 3.1688], [11.0908, 7.922, 4.7532], [9.5064, 6.3376, 6.3376], [11.0908, 7.922, 7.922], [9.5064, 6.3376, 9.5064], [11.0908, 7.922, 11.0908], [9.5064, 9.5064, 0.0], [11.0908, 11.0908, 1.5844], [9.5064, 9.5064, 3.1688], [11.0908, 11.0908, 4.7532], [9.5064, 9.5064, 6.3376], [11.0908, 11.0908, 7.922], [9.5064, 9.5064, 9.5064], [11.0908, 11.0908, 11.0908]]}, "relaxed_by_dft_angstrom": {"symbols": ["W", "W", "W", "W", "W", "W", "W", "W", "W", "W", "W", "W", "W", "W", "W", "W", "W", "W", "W", "W", "W", "W", "W", "W", "W", "W", "W", "W", "W", "W", "W", "W", "W", "W", "W", "W", "W", "W", "W", "W", "W", "W", "W", "W", "W", "W", "W", "W", "W", "W", "W", "W", "W", "W", "W", "W", "W", "W", "W", "W", "W", "W", "W", "W", "W", "W", "W", "W", "W", "W", "W", "W", "W", "W", "W", "W", "W", "W", "W", "W", "W", "W", "W", "W", "W", "W", "W", "W", "W", "W", "W", "W", "W", "W", "W", "W", "W", "W", "W", "W", "W", "W", "W", "W", "W", "W", "W", "W", "W", "W", "W", "W", "W", "W", "W", "W", "W", "W", "W", "W", "W", "W", "W", "W", "W", "W", "W", "W"], "cell": [[12.6752, 0.0, 0.0], [0.0, 12.6752, 0.0], [0.0, 0.0, 12.6752]], "positions": [[-0.0, -0.0, -0.0], [1.5844, 1.5844, 1.5844], [-0.0, -0.0, 3.1688], [1.5844, 1.5844, 4.7532], [-0.0, -0.0, 6.3376], [1.5844, 1.5844, 7.922], [-0.0, -0.0, 9.5064], [1.5844, 1.5844, 11.0908], [-0.0, 3.1688, -0.0], [1.5844, 4.7532, 1.5844], [-0.0, 3.1688, 3.1688], [1.5844, 4.7532, 4.7532], [-0.0, 3.1688, 6.3376], [1.5844, 4.7532, 7.922], [-0.0, 3.1688, 9.5064], [1.5844, 4.7532, 11.0908], [-0.0, 6.3376, -0.0], [1.5844, 7.922, 1.5844], [-0.0, 6.3376, 3.1688], [1.5844, 7.922, 4.7532], [-0.0, 6.3376, 6.3376], [1.5844, 7.922, 7.922], [-0.0, 6.3376, 9.5064], [1.5844, 7.922, 11.0908], [-0.0, 9.5064, -0.0], [1.5844, 11.0908, 1.5844], [-0.0, 9.5064, 3.1688], [1.5844, 11.0908, 4.7532], [-0.0, 9.5064, 6.3376], [1.5844, 11.0908, 7.922], [-0.0, 9.5064, 9.5064], [1.5844, 11.0908, 11.0908], [3.1688, -0.0, -0.0], [4.7532, 1.5844, 1.5844], [3.1688, -0.0, 3.1688], [4.7532, 1.5844, 4.7532], [3.1688, -0.0, 6.3376], [4.7532, 1.5844, 7.922], [3.1688, -0.0, 9.5064], [4.7532, 1.5844, 11.0908], [3.1688, 3.1688, -0.0], [4.7532, 4.7532, 1.5844], [3.1688, 3.1688, 3.1688], [4.7532, 4.7532, 4.7532], [3.1688, 3.1688, 6.3376], [4.7532, 4.7532, 7.922], [3.1688, 3.1688, 9.5064], [4.7532, 4.7532, 11.0908], [3.1688, 6.3376, -0.0], [4.7532, 7.922, 1.5844], [3.1688, 6.3376, 3.1688], [4.7532, 7.922, 4.7532], [3.1688, 6.3376, 6.3376], [4.7532, 7.922, 7.922], [3.1688, 6.3376, 9.5064], [4.7532, 7.922, 11.0908], [3.1688, 9.5064, -0.0], [4.7532, 11.0908, 1.5844], [3.1688, 9.5064, 3.1688], [4.7532, 11.0908, 4.7532], [3.1688, 9.5064, 6.3376], [4.7532, 11.0908, 7.922], [3.1688, 9.5064, 9.5064], [4.7532, 11.0908, 11.0908], [6.3376, -0.0, -0.0], [7.922, 1.5844, 1.5844], [6.3376, -0.0, 3.1688], [7.922, 1.5844, 4.7532], [6.3376, -0.0, 6.3376], [7.922, 1.5844, 7.922], [6.3376, -0.0, 9.5064], [7.922, 1.5844, 11.0908], [6.3376, 3.1688, -0.0], [7.922, 4.7532, 1.5844], [6.3376, 3.1688, 3.1688], [7.922, 4.7532, 4.7532], [6.3376, 3.1688, 6.3376], [7.922, 4.7532, 7.922], [6.3376, 3.1688, 9.5064], [7.922, 4.7532, 11.0908], [6.3376, 6.3376, -0.0], [7.922, 7.922, 1.5844], [6.3376, 6.3376, 3.1688], [7.922, 7.922, 4.7532], [6.3376, 6.3376, 6.3376], [7.922, 7.922, 7.922], [6.3376, 6.3376, 9.5064], [7.922, 7.922, 11.0908], [6.3376, 9.5064, -0.0], [7.922, 11.0908, 1.5844], [6.3376, 9.5064, 3.1688], [7.922, 11.0908, 4.7532], [6.3376, 9.5064, 6.3376], [7.922, 11.0908, 7.922], [6.3376, 9.5064, 9.5064], [7.922, 11.0908, 11.0908], [9.5064, -0.0, -0.0], [11.0908, 1.5844, 1.5844], [9.5064, -0.0, 3.1688], [11.0908, 1.5844, 4.7532], [9.5064, -0.0, 6.3376], [11.0908, 1.5844, 7.922], [9.5064, -0.0, 9.5064], [11.0908, 1.5844, 11.0908], [9.5064, 3.1688, -0.0], [11.0908, 4.7532, 1.5844], [9.5064, 3.1688, 3.1688], [11.0908, 4.7532, 4.7532], [9.5064, 3.1688, 6.3376], [11.0908, 4.7532, 7.922], [9.5064, 3.1688, 9.5064], [11.0908, 4.7532, 11.0908], [9.5064, 6.3376, -0.0], [11.0908, 7.922, 1.5844], [9.5064, 6.3376, 3.1688], [11.0908, 7.922, 4.7532], [9.5064, 6.3376, 6.3376], [11.0908, 7.922, 7.922], [9.5064, 6.3376, 9.5064], [11.0908, 7.922, 11.0908], [9.5064, 9.5064, -0.0], [11.0908, 11.0908, 1.5844], [9.5064, 9.5064, 3.1688], [11.0908, 11.0908, 4.7532], [9.5064, 9.5064, 6.3376], [11.0908, 11.0908, 7.922], [9.5064, 9.5064, 9.5064], [11.0908, 11.0908, 11.0908]]}}, {"cell": "grain with one Ta", "site": "in place of one W, 14 neighbours at 2.76–3.17 Å and the next at 4.49", "energy_from_the_grain_eV": 0.0, "k_mesh": [6, 6, 6], "energy_eV": -1330401.476692299, "stress_GPa": [[-0.2274, -0.0, -0.0], [-0.0, -0.2274, -0.0], [-0.0, -0.0, -0.2274]], "total_site_moment_bohr_magnetons": 0.0, "start_made_by": "relaxation in the learned potential PET-OMat", "start_angstrom": {"symbols": ["Ta", "W", "W", "W", "W", "W", "W", "W", "W", "W", "W", "W", "W", "W", "W", "W", "W", "W", "W", "W", "W", "W", "W", "W", "W", "W", "W", "W", "W", "W", "W", "W", "W", "W", "W", "W", "W", "W", "W", "W", "W", "W", "W", "W", "W", "W", "W", "W", "W", "W", "W", "W", "W", "W", "W", "W", "W", "W", "W", "W", "W", "W", "W", "W", "W", "W", "W", "W", "W", "W", "W", "W", "W", "W", "W", "W", "W", "W", "W", "W", "W", "W", "W", "W", "W", "W", "W", "W", "W", "W", "W", "W", "W", "W", "W", "W", "W", "W", "W", "W", "W", "W", "W", "W", "W", "W", "W", "W", "W", "W", "W", "W", "W", "W", "W", "W", "W", "W", "W", "W", "W", "W", "W", "W", "W", "W", "W", "W"], "cell": [[12.6752, 0.0, 0.0], [0.0, 12.6752, 0.0], [0.0, 0.0, 12.6752]], "positions": [[0.000457, 0.001355, 0.004553], [1.594806, 1.595704, 1.598902], [0.000457, 0.001355, 3.177133], [1.585052, 1.58595, 4.760353], [0.000457, 0.001355, 6.342153], [1.585052, 1.58595, 7.923953], [0.000457, 0.001355, 9.507173], [1.594806, 1.595704, 11.085404], [0.000457, 3.173935, 0.004553], [1.585052, 4.757155, 1.589148], [0.000457, 3.173406, 3.176604], [1.585177, 4.754989, 4.758187], [0.000457, 3.170548, 6.342153], [1.585177, 4.754989, 7.926119], [0.000457, 3.173406, 9.507702], [1.585052, 4.757155, 11.095158], [0.000457, 6.338955, 0.004553], [1.585052, 7.920755, 1.589148], [0.000457, 6.338955, 3.173746], [1.585177, 7.922921, 4.758187], [0.000457, 6.338955, 6.342153], [1.585177, 7.922921, 7.926119], [0.000457, 6.338955, 9.51056], [1.585052, 7.920755, 11.095158], [0.000457, 9.503975, 0.004553], [1.594806, 11.082206, 1.598902], [0.000457, 9.504504, 3.176604], [1.585052, 11.091961, 4.760353], [0.000457, 9.507363, 6.342153], [1.585052, 11.091961, 7.923953], [0.000457, 9.504504, 9.507702], [1.594806, 11.082206, 11.085404], [3.173037, 0.001355, 0.004553], [4.756257, 1.58595, 1.589148], [3.172508, 0.001355, 3.176604], [4.754091, 1.586075, 4.758187], [3.16965, 0.001355, 6.342153], [4.754091, 1.586075, 7.926119], [3.172508, 0.001355, 9.507702], [4.756257, 1.58595, 11.095158], [3.172508, 3.173406, 0.004553], [4.754091, 4.754989, 1.589272], [3.16911, 3.170009, 3.173206], [4.754033, 4.754931, 4.758129], [3.169349, 3.170247, 6.342153], [4.754033, 4.754931, 7.926177], [3.16911, 3.170009, 9.511099], [4.754091, 4.754989, 11.095033], [3.16965, 6.338955, 0.004553], [4.754091, 7.922921, 1.589272], [3.169349, 6.338955, 3.173444], [4.754033, 7.922979, 4.758129], [3.169514, 6.338955, 6.342153], [4.754033, 7.922979, 7.926177], [3.169349, 6.338955, 9.510861], [4.754091, 7.922921, 11.095033], [3.172508, 9.504504, 0.004553], [4.756257, 11.091961, 1.589148], [3.16911, 9.507902, 3.173206], [4.754091, 11.091836, 4.758187], [3.169349, 9.507664, 6.342153], [4.754091, 11.091836, 7.926119], [3.16911, 9.507902, 9.511099], [4.756257, 11.091961, 11.095158], [6.338057, 0.001355, 0.004553], [7.919857, 1.58595, 1.589148], [6.338057, 0.001355, 3.173746], [7.922023, 1.586075, 4.758187], [6.338057, 0.001355, 6.342153], [7.922023, 1.586075, 7.926119], [6.338057, 0.001355, 9.51056], [7.919857, 1.58595, 11.095158], [6.338057, 3.170548, 0.004553], [7.922023, 4.754989, 1.589272], [6.338057, 3.170247, 3.173444], [7.922081, 4.754931, 4.758129], [6.338057, 3.170412, 6.342153], [7.922081, 4.754931, 7.926177], [6.338057, 3.170247, 9.510861], [7.922023, 4.754989, 11.095033], [6.338057, 6.338955, 0.004553], [7.922023, 7.922921, 1.589272], [6.338057, 6.338955, 3.173609], [7.922081, 7.922979, 4.758129], [6.338057, 6.338955, 6.342153], [7.922081, 7.922979, 7.926177], [6.338057, 6.338955, 9.510696], [7.922023, 7.922921, 11.095033], [6.338057, 9.507363, 0.004553], [7.919857, 11.091961, 1.589148], [6.338057, 9.507664, 3.173444], [7.922023, 11.091836, 4.758187], [6.338057, 9.507499, 6.342153], [7.922023, 11.091836, 7.926119], [6.338057, 9.507664, 9.510861], [7.919857, 11.091961, 11.095158], [9.503077, 0.001355, 0.004553], [11.081308, 1.595704, 1.598902], [9.503606, 0.001355, 3.176604], [11.091062, 1.58595, 4.760353], [9.506464, 0.001355, 6.342153], [11.091062, 1.58595, 7.923953], [9.503606, 0.001355, 9.507702], [11.081308, 1.595704, 11.085404], [9.503606, 3.173406, 0.004553], [11.091062, 4.757155, 1.589148], [9.507004, 3.170009, 3.173206], [11.090938, 4.754989, 4.758187], [9.506766, 3.170247, 6.342153], [11.090938, 4.754989, 7.926119], [9.507004, 3.170009, 9.511099], [11.091062, 4.757155, 11.095158], [9.506464, 6.338955, 0.004553], [11.091062, 7.920755, 1.589148], [9.506766, 6.338955, 3.173444], [11.090938, 7.922921, 4.758187], [9.506601, 6.338955, 6.342153], [11.090938, 7.922921, 7.926119], [9.506766, 6.338955, 9.510861], [11.091062, 7.920755, 11.095158], [9.503606, 9.504504, 0.004553], [11.081308, 11.082206, 1.598902], [9.507004, 9.507902, 3.173206], [11.091062, 11.091961, 4.760353], [9.506766, 9.507664, 6.342153], [11.091062, 11.091961, 7.923953], [9.507004, 9.507902, 9.511099], [11.081308, 11.082206, 11.085404]]}, "relaxed_by_dft_angstrom": {"symbols": ["Ta", "W", "W", "W", "W", "W", "W", "W", "W", "W", "W", "W", "W", "W", "W", "W", "W", "W", "W", "W", "W", "W", "W", "W", "W", "W", "W", "W", "W", "W", "W", "W", "W", "W", "W", "W", "W", "W", "W", "W", "W", "W", "W", "W", "W", "W", "W", "W", "W", "W", "W", "W", "W", "W", "W", "W", "W", "W", "W", "W", "W", "W", "W", "W", "W", "W", "W", "W", "W", "W", "W", "W", "W", "W", "W", "W", "W", "W", "W", "W", "W", "W", "W", "W", "W", "W", "W", "W", "W", "W", "W", "W", "W", "W", "W", "W", "W", "W", "W", "W", "W", "W", "W", "W", "W", "W", "W", "W", "W", "W", "W", "W", "W", "W", "W", "W", "W", "W", "W", "W", "W", "W", "W", "W", "W", "W", "W", "W"], "cell": [[12.6752, 0.0, 0.0], [0.0, 12.6752, 0.0], [0.0, 0.0, 12.6752]], "positions": [[0.000457, 0.001355, 0.004553], [1.594806, 1.595704, 1.598902], [0.000457, 0.001355, 3.177133], [1.585052, 1.58595, 4.760353], [0.000457, 0.001355, 6.342153], [1.585052, 1.58595, 7.923953], [0.000457, 0.001355, 9.507173], [1.594806, 1.595704, 11.085404], [0.000457, 3.173935, 0.004553], [1.585052, 4.757155, 1.589148], [0.000457, 3.173406, 3.176604], [1.585177, 4.754989, 4.758187], [0.000457, 3.170548, 6.342153], [1.585177, 4.754989, 7.926119], [0.000457, 3.173406, 9.507702], [1.585052, 4.757155, 11.095158], [0.000457, 6.338955, 0.004553], [1.585052, 7.920755, 1.589148], [0.000457, 6.338955, 3.173746], [1.585177, 7.922921, 4.758187], [0.000457, 6.338955, 6.342153], [1.585177, 7.922921, 7.926119], [0.000457, 6.338955, 9.51056], [1.585052, 7.920755, 11.095158], [0.000457, 9.503975, 0.004553], [1.594806, 11.082206, 1.598902], [0.000457, 9.504504, 3.176604], [1.585052, 11.09196, 4.760353], [0.000457, 9.507362, 6.342153], [1.585052, 11.09196, 7.923953], [0.000457, 9.504504, 9.507702], [1.594806, 11.082206, 11.085404], [3.173037, 0.001355, 0.004553], [4.756257, 1.58595, 1.589148], [3.172508, 0.001355, 3.176604], [4.754091, 1.586075, 4.758187], [3.16965, 0.001355, 6.342153], [4.754091, 1.586075, 7.926119], [3.172508, 0.001355, 9.507702], [4.756257, 1.58595, 11.095158], [3.172508, 3.173406, 0.004553], [4.754091, 4.754989, 1.589272], [3.16911, 3.170009, 3.173206], [4.754033, 4.754931, 4.758129], [3.169349, 3.170247, 6.342153], [4.754033, 4.754931, 7.926177], [3.16911, 3.170009, 9.5111], [4.754091, 4.754989, 11.095033], [3.16965, 6.338955, 0.004553], [4.754091, 7.922921, 1.589272], [3.169349, 6.338955, 3.173444], [4.754033, 7.922979, 4.758129], [3.169514, 6.338955, 6.342153], [4.754033, 7.922979, 7.926177], [3.169349, 6.338955, 9.510861], [4.754091, 7.922921, 11.095033], [3.172508, 9.504504, 0.004553], [4.756257, 11.09196, 1.589148], [3.16911, 9.507902, 3.173206], [4.754091, 11.091836, 4.758187], [3.169349, 9.507664, 6.342153], [4.754091, 11.091836, 7.926119], [3.16911, 9.507902, 9.5111], [4.756257, 11.09196, 11.095158], [6.338057, 0.001355, 0.004553], [7.919857, 1.58595, 1.589148], [6.338057, 0.001355, 3.173746], [7.922023, 1.586075, 4.758187], [6.338057, 0.001355, 6.342153], [7.922023, 1.586075, 7.926119], [6.338057, 0.001355, 9.51056], [7.919857, 1.58595, 11.095158], [6.338057, 3.170548, 0.004553], [7.922023, 4.754989, 1.589272], [6.338057, 3.170247, 3.173444], [7.922081, 4.754931, 4.758129], [6.338057, 3.170412, 6.342153], [7.922081, 4.754931, 7.926177], [6.338057, 3.170247, 9.510861], [7.922023, 4.754989, 11.095033], [6.338057, 6.338955, 0.004553], [7.922023, 7.922921, 1.589272], [6.338057, 6.338955, 3.173609], [7.922081, 7.922979, 4.758129], [6.338057, 6.338955, 6.342153], [7.922081, 7.922979, 7.926177], [6.338057, 6.338955, 9.510696], [7.922023, 7.922921, 11.095033], [6.338057, 9.507362, 0.004553], [7.919857, 11.09196, 1.589148], [6.338057, 9.507664, 3.173444], [7.922023, 11.091836, 4.758187], [6.338057, 9.507499, 6.342153], [7.922023, 11.091836, 7.926119], [6.338057, 9.507664, 9.510861], [7.919857, 11.09196, 11.095158], [9.503077, 0.001355, 0.004553], [11.081308, 1.595704, 1.598902], [9.503606, 0.001355, 3.176604], [11.091062, 1.58595, 4.760353], [9.506464, 0.001355, 6.342153], [11.091062, 1.58595, 7.923953], [9.503606, 0.001355, 9.507702], [11.081308, 1.595704, 11.085404], [9.503606, 3.173406, 0.004553], [11.091062, 4.757155, 1.589148], [9.507004, 3.170009, 3.173206], [11.090938, 4.754989, 4.758187], [9.506766, 3.170247, 6.342153], [11.090938, 4.754989, 7.926119], [9.507004, 3.170009, 9.5111], [11.091062, 4.757155, 11.095158], [9.506464, 6.338955, 0.004553], [11.091062, 7.920755, 1.589148], [9.506766, 6.338955, 3.173444], [11.090938, 7.922921, 4.758187], [9.506601, 6.338955, 6.342153], [11.090938, 7.922921, 7.926119], [9.506766, 6.338955, 9.510861], [11.091062, 7.920755, 11.095158], [9.503606, 9.504504, 0.004553], [11.081308, 11.082206, 1.598902], [9.507004, 9.507902, 3.173206], [11.091062, 11.09196, 4.760353], [9.506766, 9.507664, 6.342153], [11.091062, 11.09196, 7.923953], [9.507004, 9.507902, 9.5111], [11.081308, 11.082206, 11.085404]]}}, {"cell": "clean Σ3(111) tilt boundary", "k_mesh": [5, 5, 2], "energy_eV": -998118.0298213629, "stress_GPa": [[3.2011, 0.0045, -0.0], [0.0045, 3.2063, 0.0], [-0.0, 0.0, 0.6049]], "total_site_moment_bohr_magnetons": 0.0, "start_made_by": "relaxation in the learned potential PET-OMat", "start_angstrom": {"symbols": ["W", "W", "W", "W", "W", "W", "W", "W", "W", "W", "W", "W", "W", "W", "W", "W", "W", "W", "W", "W", "W", "W", "W", "W", "W", "W", "W", "W", "W", "W", "W", "W", "W", "W", "W", "W", "W", "W", "W", "W", "W", "W", "W", "W", "W", "W", "W", "W", "W", "W", "W", "W", "W", "W", "W", "W", "W", "W", "W", "W", "W", "W", "W", "W", "W", "W", "W", "W", "W", "W", "W", "W", "W", "W", "W", "W", "W", "W", "W", "W", "W", "W", "W", "W", "W", "W", "W", "W", "W", "W", "W", "W", "W", "W", "W", "W"], "cell": [[8.96272, -0.0, -0.0], [4.48136, 7.761943, -0.0], [-2.24068, 1.293657, 22.683283]], "positions": [[3.373783, 1.951391, 17.48035], [5.614534, 3.245007, 18.725477], [7.855053, 4.538757, 19.48855], [3.374066, 1.951228, 20.377689], [5.614447, 3.245057, 21.345914], [7.854928, 4.538829, 22.229298], [1.132801, 0.657908, 0.478503], [3.373283, 1.95168, 1.361887], [5.613664, 3.245509, 2.330112], [1.132676, 0.65798, 3.219251], [3.373195, 1.95173, 3.982324], [5.613946, 3.245346, 5.227451], [5.614208, 3.245195, 16.236951], [3.373164, 4.539063, 15.473301], [3.37325, 1.951699, 14.583852], [5.613972, 3.245331, 13.614098], [3.37338, 4.538938, 12.741907], [3.373524, 1.95154, 11.819066], [5.614205, 3.245197, 10.888735], [1.132989, 0.657799, 9.965894], [3.373757, 1.951406, 9.093703], [5.614479, 3.245039, 8.123949], [1.133206, 0.657674, 7.2345], [3.373521, 1.951542, 6.47085], [5.614463, 5.832362, 17.48035], [7.855214, 7.125979, 18.725477], [10.095733, 8.419729, 19.48855], [5.614745, 5.832199, 20.377689], [7.855127, 7.126029, 21.345914], [10.095608, 8.419801, 22.229298], [3.373481, 4.538879, 0.478503], [5.613963, 5.832651, 1.361887], [7.854344, 7.126481, 2.330112], [3.373356, 4.538952, 3.219251], [5.613875, 5.832702, 3.982324], [7.854626, 7.126318, 5.227451], [7.854888, 7.126167, 16.236951], [5.613844, 8.420034, 15.473301], [5.61393, 5.83267, 14.583852], [7.854652, 7.126303, 13.614098], [5.61406, 8.419909, 12.741907], [5.614204, 5.832512, 11.819066], [7.854885, 7.126169, 10.888735], [3.373669, 4.538771, 9.965894], [5.614437, 5.832377, 9.093703], [7.855159, 7.12601, 8.123949], [3.373886, 4.538646, 7.2345], [5.614201, 5.832514, 6.47085], [-1.107577, 1.951391, 17.48035], [1.133174, 3.245007, 18.725477], [3.373693, 4.538757, 19.48855], [-1.107294, 1.951228, 20.377689], [1.133087, 3.245057, 21.345914], [3.373568, 4.538829, 22.229298], [5.614161, 0.657908, 0.478503], [7.854642, 1.95168, 1.361887], [10.095024, 3.245509, 2.330112], [5.614036, 0.65798, 3.219251], [7.854555, 1.95173, 3.982324], [10.095306, 3.245346, 5.227451], [1.132848, 3.245195, 16.236951], [7.854524, 4.539063, 15.473301], [7.85461, 1.951699, 14.583852], [1.132612, 3.245331, 13.614098], [7.85474, 4.538938, 12.741907], [7.854884, 1.95154, 11.819066], [1.132845, 3.245197, 10.888735], [5.614349, 0.657799, 9.965894], [7.855117, 1.951406, 9.093703], [1.133119, 3.245039, 8.123949], [5.614566, 0.657674, 7.2345], [7.854881, 1.951542, 6.47085], [1.133103, 5.832362, 17.48035], [3.373854, 7.125979, 18.725477], [5.614373, 8.419729, 19.48855], [1.133386, 5.832199, 20.377689], [3.373767, 7.126029, 21.345914], [5.614248, 8.419801, 22.229298], [7.854841, 4.538879, 0.478503], [10.095322, 5.832651, 1.361887], [12.335704, 7.126481, 2.330112], [7.854716, 4.538952, 3.219251], [10.095235, 5.832702, 3.982324], [12.335986, 7.126318, 5.227451], [3.373528, 7.126167, 16.236951], [10.095204, 8.420034, 15.473301], [10.09529, 5.83267, 14.583852], [3.373292, 7.126303, 13.614098], [10.09542, 8.419909, 12.741907], [10.095564, 5.832512, 11.819066], [3.373525, 7.126169, 10.888735], [7.855029, 4.538771, 9.965894], [10.095797, 5.832377, 9.093703], [3.373799, 7.12601, 8.123949], [7.855245, 4.538646, 7.2345], [10.095561, 5.832514, 6.47085]]}, "relaxed_by_dft_angstrom": {"symbols": ["W", "W", "W", "W", "W", "W", "W", "W", "W", "W", "W", "W", "W", "W", "W", "W", "W", "W", "W", "W", "W", "W", "W", "W", "W", "W", "W", "W", "W", "W", "W", "W", "W", "W", "W", "W", "W", "W", "W", "W", "W", "W", "W", "W", "W", "W", "W", "W", "W", "W", "W", "W", "W", "W", "W", "W", "W", "W", "W", "W", "W", "W", "W", "W", "W", "W", "W", "W", "W", "W", "W", "W", "W", "W", "W", "W", "W", "W", "W", "W", "W", "W", "W", "W", "W", "W", "W", "W", "W", "W", "W", "W", "W", "W", "W", "W"], "cell": [[8.96272, 0.0, 0.0], [4.48136, 7.761943, 0.0], [-2.24068, 1.293657, 22.683283]], "positions": [[3.37345, 1.951583, 17.48807], [5.614173, 3.245215, 18.728719], [7.8549, 4.538845, 19.471028], [3.373553, 1.951524, 20.388191], [5.614162, 3.245222, 21.335154], [7.854886, 4.538853, 22.244527], [1.132843, 0.657884, 0.463274], [3.373567, 1.951516, 1.372647], [5.614177, 3.245213, 2.31961], [1.132829, 0.657892, 3.236773], [3.373556, 1.951522, 3.979082], [5.61428, 3.245154, 5.219731], [5.614155, 3.245226, 16.237531], [3.373458, 4.538893, 15.479676], [3.373469, 1.951572, 14.577424], [5.614112, 3.245251, 13.626086], [3.373487, 4.538876, 12.730171], [3.373558, 1.951521, 11.828872], [5.614171, 3.245217, 10.878929], [1.132883, 0.657861, 9.97763], [3.373617, 1.951486, 9.081715], [5.614261, 3.245165, 8.130377], [1.132911, 0.657844, 7.228125], [3.373575, 1.951511, 6.47027], [5.61413, 5.832555, 17.48807], [7.854853, 7.126187, 18.728719], [10.09558, 8.419817, 19.471028], [5.614233, 5.832495, 20.388191], [7.854842, 7.126193, 21.335154], [10.095566, 8.419825, 22.244527], [3.373523, 4.538855, 0.463274], [5.614247, 5.832487, 1.372647], [7.854857, 7.126185, 2.31961], [3.373509, 4.538863, 3.236773], [5.614236, 5.832494, 3.979082], [7.85496, 7.126125, 5.219731], [7.854835, 7.126198, 16.237531], [5.614138, 8.419864, 15.479676], [5.614149, 5.832544, 14.577424], [7.854792, 7.126222, 13.626086], [5.614167, 8.419848, 12.730171], [5.614238, 5.832492, 11.828872], [7.854851, 7.126188, 10.878929], [3.373563, 4.538832, 9.97763], [5.614297, 5.832458, 9.081715], [7.854941, 7.126136, 8.130377], [3.373591, 4.538816, 7.228125], [5.614255, 5.832483, 6.47027], [-1.10791, 1.951583, 17.48807], [1.132813, 3.245215, 18.728719], [3.37354, 4.538845, 19.471028], [-1.107807, 1.951524, 20.388191], [1.132802, 3.245222, 21.335154], [3.373526, 4.538853, 22.244527], [5.614203, 0.657884, 0.463274], [7.854927, 1.951516, 1.372647], [10.095537, 3.245213, 2.31961], [5.614189, 0.657892, 3.236773], [7.854916, 1.951522, 3.979082], [10.09564, 3.245154, 5.219731], [1.132795, 3.245226, 16.237531], [7.854818, 4.538893, 15.479676], [7.854829, 1.951572, 14.577424], [1.132752, 3.245251, 13.626086], [7.854847, 4.538876, 12.730171], [7.854918, 1.951521, 11.828872], [1.132811, 3.245217, 10.878929], [5.614243, 0.657861, 9.97763], [7.854977, 1.951486, 9.081715], [1.132901, 3.245165, 8.130377], [5.614271, 0.657844, 7.228125], [7.854935, 1.951511, 6.47027], [1.13277, 5.832555, 17.48807], [3.373493, 7.126187, 18.728719], [5.61422, 8.419817, 19.471028], [1.132873, 5.832495, 20.388191], [3.373482, 7.126193, 21.335154], [5.614206, 8.419825, 22.244527], [7.854883, 4.538855, 0.463274], [10.095607, 5.832487, 1.372647], [12.336217, 7.126185, 2.31961], [7.854869, 4.538863, 3.236773], [10.095596, 5.832494, 3.979082], [12.33632, 7.126125, 5.219731], [3.373475, 7.126198, 16.237531], [10.095498, 8.419864, 15.479676], [10.095509, 5.832544, 14.577424], [3.373432, 7.126222, 13.626086], [10.095527, 8.419848, 12.730171], [10.095598, 5.832492, 11.828872], [3.373491, 7.126188, 10.878929], [7.854923, 4.538832, 9.97763], [10.095657, 5.832458, 9.081715], [3.373581, 7.126136, 8.130377], [7.854951, 4.538816, 7.228125], [10.095615, 5.832483, 6.47027]]}}, {"cell": "Σ3(111) tilt boundary with one Ta", "site": "in place of one W, 0.0 Å from site 3, 14 neighbours at 2.89–3.28 Å and the next at 4.48", "energy_from_the_grain_eV": -0.22, "k_mesh": [5, 5, 2], "energy_eV": -997665.7600907717, "stress_GPa": [[2.8367, 0.004, 0.0007], [0.004, 2.8413, -0.0004], [0.0007, -0.0004, 0.025]], "total_site_moment_bohr_magnetons": 0.0, "start_made_by": "relaxation in the learned potential PET-OMat", "start_angstrom": {"symbols": ["W", "W", "W", "W", "W", "W", "W", "W", "W", "W", "W", "W", "W", "W", "W", "W", "W", "W", "W", "W", "W", "W", "W", "W", "W", "W", "W", "W", "W", "W", "W", "W", "W", "W", "W", "W", "W", "W", "W", "W", "W", "W", "W", "W", "W", "W", "W", "W", "W", "W", "W", "W", "W", "W", "W", "W", "W", "W", "W", "Ta", "W", "W", "W", "W", "W", "W", "W", "W", "W", "W", "W", "W", "W", "W", "W", "W", "W", "W", "W", "W", "W", "W", "W", "W", "W", "W", "W", "W", "W", "W", "W", "W", "W", "W", "W", "W"], "cell": [[8.96272, 0.0, 0.0], [4.48136, 7.761943, 0.0], [-2.24068, 1.293657, 22.683283]], "positions": [[3.374822, 1.955232, 17.491705], [5.615616, 3.248943, 18.732014], [7.855949, 4.542681, 19.470987], [3.37493, 1.955171, 20.389304], [5.61514, 3.248973, 21.335451], [7.856102, 4.542592, 22.246787], [1.13407, 0.66007, 0.460437], [3.376568, 1.954225, 1.370603], [5.615401, 3.252883, 2.314449], [1.133937, 0.662324, 3.23324], [3.391893, 1.945376, 3.98088], [5.615944, 3.260137, 5.22404], [5.614346, 3.249643, 16.242717], [3.373908, 4.54322, 15.486656], [3.374172, 1.955607, 14.585276], [5.614875, 3.249302, 13.633763], [3.373871, 4.542484, 12.73795], [3.374797, 1.955248, 11.838284], [5.61519, 3.249527, 10.889241], [1.133825, 0.660181, 9.989427], [3.376285, 1.954387, 9.093408], [5.614916, 3.253079, 8.145934], [1.133165, 0.662429, 7.241355], [3.390016, 1.94646, 6.478571], [5.61546, 5.836229, 17.491759], [7.856192, 7.129736, 18.732014], [10.096694, 8.423614, 19.471779], [5.616135, 5.835838, 20.390192], [7.855929, 7.130132, 21.335451], [10.097165, 8.423343, 22.24327], [3.37609, 4.543362, 0.460437], [5.615312, 5.836314, 1.373319], [7.852673, 7.127952, 2.314449], [3.374071, 4.54235, 3.23324], [5.615667, 5.836109, 3.983038], [7.846663, 7.123855, 5.22404], [7.854951, 7.130486, 16.242717], [5.614462, 8.423974, 15.486656], [5.614915, 5.836543, 14.584939], [7.855512, 7.130199, 13.633763], [5.615082, 8.424374, 12.73795], [5.615267, 5.836339, 11.838606], [7.855474, 7.129813, 10.889241], [3.375871, 4.543518, 9.989427], [5.615092, 5.83644, 9.090673], [7.852262, 7.128274, 8.145934], [3.373593, 4.542965, 7.241355], [5.614414, 5.836832, 6.476527], [-1.106475, 1.955204, 17.49178], [1.134077, 3.248926, 18.731835], [3.374593, 4.542716, 19.471697], [-1.10643, 1.955864, 20.39025], [1.133971, 3.248989, 21.335331], [3.37477, 4.542969, 22.243203], [5.615448, 0.661607, 0.461477], [7.854044, 1.954297, 1.370772], [10.096906, 3.248864, 2.307249], [5.615122, 0.661795, 3.236188], [7.839198, 1.945295, 3.981102], [10.097138, 3.248731, 5.225563], [1.133074, 3.249506, 16.242316], [7.855055, 4.543197, 15.486645], [7.855542, 1.955555, 14.585342], [1.133521, 3.249249, 13.633948], [7.856393, 4.542426, 12.737974], [7.855706, 1.95519, 11.838332], [1.133831, 3.249069, 10.885536], [5.615203, 0.661748, 9.988154], [7.853692, 1.954376, 9.093365], [1.133437, 3.249297, 8.153606], [5.61443, 0.662193, 7.237514], [7.838913, 1.946583, 6.478577], [1.134197, 5.836164, 17.49178], [3.374814, 7.129866, 18.732337], [5.615241, 8.423631, 19.471697], [1.13365, 5.835795, 20.39025], [3.374505, 7.130043, 21.335264], [5.615109, 8.423352, 22.243203], [7.85475, 4.543373, 0.460312], [10.096603, 5.838524, 1.370772], [12.340919, 7.127912, 2.314559], [7.856568, 4.542323, 3.233307], [10.096975, 5.855882, 3.981102], [12.347613, 7.124047, 5.224052], [3.373704, 7.130507, 16.242841], [10.095792, 8.424136, 15.486608], [10.096262, 5.836597, 14.585342], [3.374249, 7.130192, 13.633797], [10.096473, 8.423743, 12.738673], [10.096662, 5.836638, 11.838332], [3.374957, 7.129783, 10.88919], [7.85446, 4.543541, 9.989505], [10.096358, 5.838788, 9.093365], [3.377539, 7.128292, 8.145792], [7.855329, 4.543039, 7.241555], [10.095718, 5.855484, 6.478577]]}, "relaxed_by_dft_angstrom": {"symbols": ["W", "W", "W", "W", "W", "W", "W", "W", "W", "W", "W", "W", "W", "W", "W", "W", "W", "W", "W", "W", "W", "W", "W", "W", "W", "W", "W", "W", "W", "W", "W", "W", "W", "W", "W", "W", "W", "W", "W", "W", "W", "W", "W", "W", "W", "W", "W", "W", "W", "W", "W", "W", "W", "W", "W", "W", "W", "W", "W", "Ta", "W", "W", "W", "W", "W", "W", "W", "W", "W", "W", "W", "W", "W", "W", "W", "W", "W", "W", "W", "W", "W", "W", "W", "W", "W", "W", "W", "W", "W", "W", "W", "W", "W", "W", "W", "W"], "cell": [[8.96272, 0.0, 0.0], [4.48136, 7.761943, 0.0], [-2.24068, 1.293657, 22.683283]], "positions": [[3.374546, 1.955392, 17.492244], [5.615668, 3.248948, 18.731085], [7.856135, 4.542574, 19.467599], [3.374764, 1.955266, 20.386001], [5.615211, 3.248803, 21.333311], [7.856155, 4.542562, 22.24349], [1.134132, 0.66063, 0.457935], [3.376698, 1.954149, 1.367082], [5.61542, 3.253603, 2.311043], [1.134073, 0.66311, 3.228745], [3.394156, 1.94407, 3.977723], [5.615163, 3.258323, 5.224642], [5.615052, 3.249751, 16.243718], [3.374453, 4.543183, 15.490704], [3.374147, 1.955622, 14.586514], [5.614745, 3.249023, 13.635635], [3.373554, 4.542519, 12.740384], [3.374227, 1.955576, 11.840833], [5.614841, 3.249882, 10.892428], [1.133541, 0.660659, 9.992064], [3.376484, 1.954273, 9.096586], [5.614953, 3.253186, 8.14882], [1.133628, 0.663178, 7.244786], [3.392651, 1.944939, 6.480086], [5.614904, 5.836549, 17.491242], [7.856215, 7.129688, 18.731085], [10.096727, 8.423596, 19.468276], [5.616029, 5.8359, 20.387093], [7.856111, 7.130156, 21.333311], [10.097165, 8.423343, 22.240333], [3.375635, 4.543028, 0.457935], [5.61552, 5.836193, 1.371017], [7.852059, 7.127576, 2.311043], [3.373458, 4.541839, 3.228745], [5.615477, 5.836218, 3.979247], [7.847843, 7.125438, 5.224642], [7.85521, 7.12982, 16.243718], [5.614766, 8.42352, 15.490704], [5.614804, 5.836607, 14.584255], [7.855688, 7.13045, 13.635635], [5.614892, 8.42463, 12.740384], [5.614867, 5.83657, 11.841669], [7.854992, 7.129938, 10.892428], [3.375316, 4.543525, 9.992064], [5.614994, 5.836497, 9.092977], [7.852186, 7.128188, 8.14882], [3.373177, 4.54219, 7.244786], [5.614962, 5.836516, 6.478714], [-1.107326, 1.955281, 17.491743], [1.133814, 3.249079, 18.730493], [3.374799, 4.54247, 19.468135], [-1.106451, 1.955867, 20.38685], [1.134289, 3.248805, 21.333122], [3.374799, 4.542919, 22.240353], [5.615493, 0.661581, 0.458815], [7.854289, 1.954163, 1.367125], [10.096835, 3.248905, 2.30892], [5.615421, 0.661622, 3.224649], [7.836813, 1.944045, 3.977654], [10.096524, 3.249085, 5.225261], [1.133291, 3.249381, 16.243332], [7.855266, 4.543075, 15.490204], [7.85552, 1.955581, 14.585795], [1.133509, 3.249255, 13.636137], [7.856158, 4.54256, 12.740247], [7.855551, 1.955576, 11.840829], [1.133452, 3.249288, 10.889818], [5.61491, 0.661917, 9.991619], [7.85351, 1.954277, 9.096498], [1.13363, 3.249185, 8.151312], [5.615039, 0.661842, 7.248228], [7.837338, 1.94495, 6.480027], [1.133706, 5.836862, 17.491743], [3.374619, 7.129978, 18.732353], [5.615557, 8.423576, 19.468135], [1.133636, 5.835812, 20.38685], [3.37475, 7.129903, 21.333087], [5.615168, 8.423352, 22.240353], [7.855343, 4.543031, 0.458075], [10.096842, 5.838379, 1.367125], [12.341564, 7.127539, 2.311023], [7.857398, 4.541845, 3.228813], [10.096866, 5.858572, 3.977654], [12.3452, 7.12544, 5.224606], [3.3745, 7.130047, 16.244502], [10.096321, 8.42383, 15.490136], [10.096229, 5.836603, 14.585795], [3.373911, 7.130387, 13.636034], [10.09617, 8.423918, 12.740764], [10.096249, 5.836578, 11.840829], [3.374655, 7.129957, 10.892462], [7.854513, 4.543511, 9.992073], [10.096354, 5.838995, 9.096498], [3.377706, 7.128196, 8.148847], [7.856817, 4.54218, 7.244696], [10.096345, 5.857664, 6.480027]]}}, {"cell": "Σ3(111) tilt boundary with one Ta", "site": "in place of one W, 0.1 Å from site 2, 13 neighbours at 2.72–3.24 Å and the next at 3.90", "energy_from_the_grain_eV": -0.013, "k_mesh": [5, 5, 2], "energy_eV": -997665.5558566022, "stress_GPa": [[2.8657, 0.0039, 0.0018], [0.0039, 2.8702, -0.001], [0.0018, -0.001, 0.3589]], "total_site_moment_bohr_magnetons": 0.0, "start_made_by": "relaxation in the learned potential PET-OMat", "start_angstrom": {"symbols": ["W", "W", "W", "W", "W", "W", "W", "W", "W", "Ta", "W", "W", "W", "W", "W", "W", "W", "W", "W", "W", "W", "W", "W", "W", "W", "W", "W", "W", "W", "W", "W", "W", "W", "W", "W", "W", "W", "W", "W", "W", "W", "W", "W", "W", "W", "W", "W", "W", "W", "W", "W", "W", "W", "W", "W", "W", "W", "W", "W", "W", "W", "W", "W", "W", "W", "W", "W", "W", "W", "W", "W", "W", "W", "W", "W", "W", "W", "W", "W", "W", "W", "W", "W", "W", "W", "W", "W", "W", "W", "W", "W", "W", "W", "W", "W", "W"], "cell": [[8.96272, 0.0, 0.0], [4.48136, 7.761943, 0.0], [-2.24068, 1.293657, 22.683283]], "positions": [[3.37492, 1.955113, 17.490945], [5.618246, 3.247305, 18.732121], [7.856992, 4.541819, 19.473716], [3.375966, 1.955517, 20.390495], [5.614278, 3.249597, 21.33626], [7.85725, 4.544136, 22.245547], [1.135184, 0.660974, 0.453109], [3.368409, 1.950273, 1.379411], [5.616558, 3.24828, 2.301938], [1.135291, 0.660912, 3.336608], [3.416622, 1.977662, 3.992392], [5.616255, 3.248455, 5.210675], [5.613316, 3.250152, 16.241373], [3.373027, 4.543583, 15.483909], [3.373293, 1.956042, 14.582275], [5.613959, 3.249781, 13.630279], [3.373588, 4.54326, 12.734785], [3.373609, 1.955949, 11.833983], [5.614175, 3.249656, 10.883125], [1.132858, 0.662316, 9.984564], [3.372786, 1.955777, 9.087387], [5.613921, 3.249803, 8.13043], [1.13218, 0.662707, 7.235632], [3.362738, 1.950543, 6.478523], [5.615654, 5.836179, 17.490945], [7.857128, 7.129315, 18.731799], [10.097897, 8.42318, 19.473716], [5.615828, 5.835071, 20.390495], [7.857031, 7.129371, 21.336128], [10.096019, 8.421798, 22.245547], [3.375717, 4.54203, 0.459851], [5.616591, 5.844238, 1.379411], [7.860727, 7.127238, 2.323952], [3.371645, 4.54438, 3.231666], [5.616977, 5.78879, 3.992392], [7.872281, 7.120566, 5.226571], [7.854273, 7.130963, 16.241273], [5.613576, 8.424631, 15.484252], [5.614037, 5.837124, 14.582275], [7.854687, 7.130724, 13.630699], [5.614083, 8.424338, 12.735083], [5.614276, 5.836897, 11.833983], [7.8552, 7.130428, 10.884518], [3.37444, 4.542767, 9.982998], [5.614011, 5.837695, 9.087387], [7.85606, 7.129931, 8.139249], [3.374976, 4.542458, 7.234322], [5.613522, 5.849014, 6.478523], [-1.106449, 1.95518, 17.491137], [1.133268, 3.247245, 18.73233], [3.375629, 4.54208, 19.470092], [-1.105467, 1.954615, 20.399097], [1.136931, 3.249593, 21.336342], [3.375912, 4.541916, 22.247529], [5.6165, 0.660675, 0.45973], [7.864259, 1.95057, 1.379338], [10.098029, 3.251857, 2.323964], [5.616716, 0.6564, 3.23158], [7.817015, 1.977845, 3.992797], [10.096868, 3.267111, 5.226635], [1.132466, 3.250142, 16.241518], [7.854265, 4.543551, 15.484042], [7.854666, 1.956107, 14.582467], [1.132598, 3.249839, 13.630792], [7.854759, 4.543215, 12.734864], [7.854934, 1.955954, 11.834132], [1.132839, 3.250003, 10.884503], [5.614139, 0.663449, 9.983037], [7.855193, 1.955802, 9.087619], [1.132497, 3.251529, 8.139231], [5.613463, 0.665109, 7.234522], [7.864194, 1.950607, 6.479081], [1.134213, 5.836163, 17.49098], [3.375809, 7.131441, 18.73233], [5.61595, 8.423259, 19.473672], [1.136145, 5.835047, 20.390582], [3.375608, 7.127094, 21.336342], [5.618461, 8.42181, 22.245408], [7.857461, 4.542133, 0.45973], [10.097946, 5.835579, 1.375755], [12.335556, 7.127367, 2.323964], [7.861271, 4.544082, 3.23158], [10.097854, 5.835632, 3.988719], [12.321765, 7.120745, 5.226635], [3.3729, 7.130687, 16.241518], [10.095034, 8.424677, 15.484042], [10.095306, 5.837103, 14.582469], [3.373229, 7.130724, 13.630792], [10.095572, 8.424417, 12.734864], [10.095688, 5.836881, 11.834133], [3.373206, 7.130433, 10.884503], [7.853878, 4.54279, 9.983037], [10.0954, 5.837048, 9.087676], [3.371714, 7.129967, 8.139231], [7.852101, 4.542545, 7.234522], [10.094949, 5.837309, 6.477834]]}, "relaxed_by_dft_angstrom": {"symbols": ["W", "W", "W", "W", "W", "W", "W", "W", "W", "Ta", "W", "W", "W", "W", "W", "W", "W", "W", "W", "W", "W", "W", "W", "W", "W", "W", "W", "W", "W", "W", "W", "W", "W", "W", "W", "W", "W", "W", "W", "W", "W", "W", "W", "W", "W", "W", "W", "W", "W", "W", "W", "W", "W", "W", "W", "W", "W", "W", "W", "W", "W", "W", "W", "W", "W", "W", "W", "W", "W", "W", "W", "W", "W", "W", "W", "W", "W", "W", "W", "W", "W", "W", "W", "W", "W", "W", "W", "W", "W", "W", "W", "W", "W", "W", "W", "W"], "cell": [[8.96272, 0.0, 0.0], [4.48136, 7.761943, 0.0], [-2.24068, 1.293657, 22.683283]], "positions": [[3.374544, 1.954243, 17.491241], [5.620856, 3.245798, 18.730899], [7.857166, 4.542059, 19.47487], [3.375922, 1.956629, 20.387458], [5.612601, 3.250564, 21.335153], [7.857181, 4.543916, 22.244797], [1.135171, 0.660981, 0.4497], [3.364335, 1.948056, 1.380625], [5.616559, 3.24828, 2.292158], [1.135125, 0.661008, 3.350464], [3.425858, 1.98347, 3.994105], [5.615234, 3.249045, 5.1928], [5.612402, 3.250679, 16.241757], [3.373707, 4.543191, 15.484586], [3.373272, 1.955675, 14.5819], [5.613885, 3.249823, 13.629829], [3.373539, 4.543287, 12.735474], [3.373373, 1.956061, 11.83555], [5.613912, 3.249808, 10.883377], [1.132614, 0.662458, 9.989344], [3.37314, 1.955861, 9.088546], [5.613922, 3.249802, 8.122872], [1.132677, 0.662421, 7.247845], [3.355765, 1.945884, 6.478929], [5.61622, 5.83694, 17.491241], [7.856975, 7.129403, 18.731468], [10.097777, 8.42291, 19.47487], [5.614842, 5.834553, 20.387458], [7.857095, 7.129334, 21.336433], [10.096175, 8.421968, 22.244797], [3.375189, 4.542335, 0.458882], [5.616474, 5.848874, 1.380625], [7.861525, 7.126777, 2.324044], [3.370969, 4.544771, 3.227044], [5.616566, 5.777887, 3.994105], [7.875822, 7.118522, 5.228706], [7.855095, 7.130488, 16.241828], [5.613531, 8.424656, 15.486829], [5.614343, 5.837325, 14.5819], [7.85497, 7.130561, 13.632335], [5.613794, 8.424504, 12.736592], [5.61406, 5.837044, 11.83555], [7.8555, 7.130255, 10.886462], [3.375888, 4.541932, 9.982998], [5.614117, 5.837347, 9.088546], [7.85786, 7.128892, 8.143503], [3.376733, 4.541444, 7.231439], [5.61407, 5.857382, 6.478929], [-1.107041, 1.955523, 17.495137], [1.130538, 3.245595, 18.731381], [3.375673, 4.542055, 19.463387], [-1.105501, 1.954634, 20.397069], [1.138927, 3.250531, 21.335341], [3.375832, 4.541964, 22.244666], [5.616594, 0.66018, 0.458844], [7.868747, 1.947978, 1.380591], [10.097886, 3.253241, 2.324163], [5.616414, 0.655536, 3.226841], [7.807142, 1.983546, 3.994019], [10.096459, 3.272113, 5.228714], [1.134502, 3.251072, 16.242391], [7.854572, 4.542522, 15.486062], [7.85472, 1.956076, 14.582381], [1.132728, 3.250155, 13.631716], [7.854448, 4.54307, 12.73563], [7.854591, 1.956151, 11.835757], [1.132611, 3.250881, 10.886619], [5.614003, 0.665434, 9.983118], [7.855106, 1.955854, 9.088651], [1.132672, 3.253478, 8.143474], [5.61418, 0.666194, 7.231599], [7.872257, 1.945952, 6.478853], [1.132625, 5.83708, 17.490342], [3.375873, 7.13463, 18.731381], [5.616461, 8.422965, 19.475033], [1.136928, 5.834596, 20.38741], [3.375793, 7.124897, 21.335341], [5.618213, 8.421953, 22.244954], [7.857936, 4.542299, 0.458844], [10.097913, 5.835597, 1.373633], [12.334285, 7.126799, 2.324163], [7.861868, 4.544777, 3.226841], [10.097832, 5.835644, 3.988172], [12.317228, 7.118598, 5.228714], [3.373112, 7.128458, 16.242391], [10.096079, 8.424925, 15.486062], [10.095001, 5.837279, 14.581583], [3.373019, 7.130453, 13.631716], [10.095542, 8.424758, 12.73563], [10.095311, 5.837099, 11.834384], [3.372332, 7.130192, 10.886619], [7.852091, 4.541915, 9.983118], [10.095434, 5.837029, 9.086061], [3.370113, 7.12884, 8.143474], [7.851521, 4.541382, 7.231599], [10.095382, 5.837058, 6.478483]]}}, {"cell": "Σ3(111) tilt boundary with one Ta", "site": "in place of one W, 0.0 Å from site 4, 14 neighbours at 2.76–3.19 Å and the next at 4.48", "energy_from_the_grain_eV": 0.054, "k_mesh": [5, 5, 2], "energy_eV": -997665.4888083898, "stress_GPa": [[2.8244, 0.0043, 0.0009], [0.0043, 2.8294, -0.0005], [0.0009, -0.0005, 0.2998]], "total_site_moment_bohr_magnetons": 0.0, "start_made_by": "relaxation in the learned potential PET-OMat", "start_angstrom": {"symbols": ["W", "W", "W", "W", "W", "W", "W", "W", "W", "W", "W", "W", "W", "W", "W", "W", "W", "W", "W", "W", "W", "W", "W", "W", "W", "W", "W", "W", "W", "W", "W", "W", "W", "W", "W", "W", "W", "W", "W", "W", "W", "W", "W", "W", "W", "W", "W", "W", "W", "W", "W", "W", "W", "W", "W", "W", "W", "W", "W", "W", "W", "W", "W", "W", "W", "W", "W", "W", "W", "W", "W", "W", "W", "W", "W", "W", "W", "W", "W", "W", "Ta", "W", "W", "W", "W", "W", "W", "W", "W", "W", "W", "W", "W", "W", "W", "W"], "cell": [[8.96272, 0.0, 0.0], [4.48136, 7.761943, 0.0], [-2.24068, 1.293657, 22.683283]], "positions": [[3.375311, 1.954949, 17.490314], [5.616013, 3.248699, 18.730894], [7.856635, 4.542285, 19.470884], [3.374155, 1.955619, 20.386861], [5.615782, 3.251567, 21.335085], [7.859332, 4.540727, 22.241502], [1.135029, 0.661485, 0.46421], [3.375085, 1.955081, 1.370016], [5.614911, 3.247823, 2.32307], [1.150607, 0.670499, 3.25099], [3.375305, 1.954953, 3.98007], [5.617716, 3.250059, 5.232263], [5.614001, 3.2498, 16.240986], [3.373434, 4.543418, 15.483915], [3.373707, 1.955876, 14.58248], [5.614368, 3.249443, 13.630706], [3.373997, 4.542898, 12.735025], [3.37409, 1.955656, 11.834344], [5.614825, 3.249368, 10.884762], [1.133579, 0.662141, 9.984245], [3.373875, 1.955778, 9.087769], [5.613979, 3.249187, 8.138735], [1.134464, 0.66334, 7.23579], [3.373335, 1.956091, 6.473775], [5.615551, 5.836176, 17.490242], [7.856602, 7.129513, 18.730894], [10.097173, 8.423338, 19.4745], [5.616128, 5.835843, 20.389539], [7.854004, 7.128279, 21.335085], [10.097338, 8.423243, 22.232514], [3.375344, 4.541824, 0.46421], [5.629253, 5.828265, 1.372174], [7.85681, 7.130906, 2.32307], [3.375327, 4.523825, 3.25099], [5.622482, 5.832175, 3.987708], [7.856276, 7.127359, 5.232263], [7.854643, 7.130706, 16.240986], [5.614054, 8.424285, 15.483915], [5.614437, 5.836819, 14.582418], [7.855136, 7.130566, 13.630706], [5.614786, 8.424058, 12.735025], [5.61492, 5.83654, 11.834872], [7.855429, 7.130209, 10.884762], [3.37405, 4.542751, 9.984245], [5.614414, 5.836832, 9.088382], [7.855163, 7.131032, 8.138735], [3.373453, 4.541385, 7.23579], [5.614082, 5.837024, 6.47896], [-1.106842, 1.954975, 17.490348], [1.134702, 3.248565, 18.729975], [3.374979, 4.542282, 19.470938], [-1.104592, 1.955586, 20.386877], [1.134356, 3.248767, 21.336072], [3.372589, 4.540751, 22.24148], [5.615375, 0.661649, 0.464018], [7.856498, 1.97043, 1.372185], [10.098422, 3.247989, 2.322924], [5.599632, 0.670739, 3.250958], [7.856785, 1.962468, 3.987652], [10.094724, 3.250124, 5.23197], [1.132645, 3.249754, 16.240408], [7.854699, 4.543403, 15.483869], [7.855101, 1.955773, 14.582477], [1.133142, 3.249468, 13.630454], [7.855364, 4.54302, 12.735217], [7.855481, 1.955719, 11.834897], [1.13327, 3.249393, 10.884762], [5.614536, 0.662133, 9.984167], [7.855218, 1.95547, 9.088365], [1.133535, 3.249241, 8.138634], [5.612407, 0.663361, 7.235697], [7.854682, 1.956048, 6.478974], [1.134212, 5.836596, 17.490348], [3.375434, 7.129508, 18.7309], [5.615809, 8.423514, 19.470938], [1.13481, 5.834342, 20.386877], [3.377569, 7.128275, 21.335163], [5.615939, 8.426349, 22.24148], [7.856696, 4.54225, 0.465828], [10.083859, 5.828332, 1.372185], [12.33818, 7.129493, 2.336296], [7.856337, 4.542457, 3.24613], [10.090897, 5.832065, 3.987652], [12.337657, 7.129795, 5.263059], [3.373215, 7.130789, 16.240955], [10.095366, 8.424382, 15.483925], [10.095853, 5.83687, 14.582477], [3.373724, 7.130495, 13.630572], [10.095829, 8.424115, 12.734953], [10.096091, 5.836568, 11.834897], [3.374068, 7.130296, 10.885354], [7.855403, 4.542996, 9.984043], [10.096173, 5.836919, 9.088365], [3.373884, 7.130403, 8.141189], [7.854787, 4.543352, 7.236671], [10.095406, 5.837096, 6.478974]]}, "relaxed_by_dft_angstrom": {"symbols": ["W", "W", "W", "W", "W", "W", "W", "W", "W", "W", "W", "W", "W", "W", "W", "W", "W", "W", "W", "W", "W", "W", "W", "W", "W", "W", "W", "W", "W", "W", "W", "W", "W", "W", "W", "W", "W", "W", "W", "W", "W", "W", "W", "W", "W", "W", "W", "W", "W", "W", "W", "W", "W", "W", "W", "W", "W", "W", "W", "W", "W", "W", "W", "W", "W", "W", "W", "W", "W", "W", "W", "W", "W", "W", "W", "W", "W", "W", "W", "W", "Ta", "W", "W", "W", "W", "W", "W", "W", "W", "W", "W", "W", "W", "W", "W", "W"], "cell": [[8.96272, 0.0, 0.0], [4.48136, 7.761943, 0.0], [-2.24068, 1.293657, 22.683283]], "positions": [[3.3752, 1.955014, 17.489725], [5.615825, 3.248895, 18.731349], [7.856798, 4.542191, 19.470773], [3.373896, 1.955767, 20.383204], [5.615873, 3.252352, 21.33452], [7.859812, 4.540451, 22.240133], [1.133835, 0.660858, 0.461673], [3.375304, 1.954954, 1.370357], [5.616704, 3.249053, 2.322497], [1.15114, 0.670931, 3.248255], [3.375265, 1.954977, 3.974611], [5.615408, 3.249215, 5.235931], [5.614579, 3.249428, 16.24195], [3.373867, 4.542981, 15.486261], [3.373648, 1.95591, 14.582554], [5.614415, 3.249438, 13.632061], [3.37378, 4.543172, 12.736045], [3.373789, 1.955829, 11.835813], [5.614214, 3.249424, 10.886183], [1.133684, 0.662492, 9.986144], [3.373905, 1.955762, 9.08692], [5.61412, 3.24924, 8.139697], [1.134276, 0.662675, 7.238758], [3.373929, 1.955748, 6.467192], [5.615087, 5.836444, 17.492657], [7.856338, 7.129578, 18.731349], [10.097287, 8.423273, 19.478025], [5.616003, 5.835915, 20.389574], [7.853369, 7.127808, 21.33452], [10.097297, 8.423267, 22.226575], [3.37529, 4.543171, 0.461673], [5.632181, 5.826574, 1.370316], [7.856642, 7.128738, 2.322497], [3.375219, 4.523148, 3.248255], [5.620818, 5.833135, 3.985645], [7.855853, 7.12978, 5.235931], [7.855254, 7.130391, 16.24195], [5.614649, 8.424128, 15.486261], [5.614431, 5.836822, 14.582583], [7.855164, 7.130528, 13.632061], [5.61444, 8.424108, 12.736045], [5.614374, 5.836855, 11.836154], [7.855076, 7.130709, 10.886183], [3.373799, 4.542485, 9.986144], [5.614458, 5.836806, 9.08921], [7.855188, 7.130883, 8.139697], [3.373937, 4.541881, 7.238758], [5.615224, 5.836364, 6.478038], [-1.107896, 1.95506, 17.48941], [1.134506, 3.24868, 18.730686], [3.374978, 4.542225, 19.470789], [-1.104636, 1.955791, 20.383193], [1.134531, 3.248665, 21.33358], [3.372071, 4.54044, 22.24014], [5.616755, 0.660852, 0.461714], [7.856641, 1.973678, 1.370325], [10.096553, 3.249068, 2.322484], [5.599232, 0.670969, 3.248311], [7.856688, 1.960506, 3.98568], [10.0964, 3.249157, 5.23592], [1.133061, 3.249513, 16.242319], [7.855187, 4.543121, 15.485702], [7.855233, 1.955892, 14.582762], [1.1331, 3.249491, 13.631865], [7.855133, 4.543153, 12.736278], [7.855172, 1.955725, 11.836138], [1.133252, 3.249404, 10.886384], [5.61392, 0.662488, 9.985992], [7.855291, 1.955652, 9.089268], [1.133564, 3.249224, 8.139694], [5.613583, 0.662683, 7.238831], [7.855209, 1.956528, 6.478037], [1.133612, 5.837467, 17.48941], [3.375381, 7.129538, 18.731431], [5.615859, 8.423544, 19.470789], [1.13461, 5.834277, 20.383193], [3.378404, 7.127793, 21.334499], [5.615951, 8.426954, 22.24014], [7.856649, 4.542277, 0.466025], [10.081117, 5.826584, 1.370325], [12.337963, 7.129618, 2.336853], [7.85658, 4.542317, 3.249419], [10.092547, 5.833129, 3.98568], [12.337282, 7.130011, 5.249382], [3.373771, 7.130468, 16.242081], [10.095782, 8.424142, 15.486184], [10.095816, 5.836695, 14.582762], [3.373697, 7.13051, 13.632619], [10.095838, 8.424109, 12.735926], [10.09593, 5.836833, 11.836138], [3.373739, 7.130486, 10.886448], [7.855155, 4.54314, 9.985046], [10.096053, 5.836766, 9.089268], [3.373839, 7.130429, 8.142957], [7.855293, 4.54306, 7.240403], [10.095254, 5.836399, 6.478037]]}}, {"cell": "clean Σ5(310) tilt boundary", "k_mesh": [4, 3, 2], "energy_eV": -1122879.6833611936, "stress_GPa": [[5.3505, -0.0, -0.0], [-0.0, 3.3657, -0.0], [-0.0, -0.0, 0.2856]], "total_site_moment_bohr_magnetons": 0.0, "start_made_by": "relaxation in the learned potential PET-OMat", "start_angstrom": {"symbols": ["W", "W", "W", "W", "W", "W", "W", "W", "W", "W", "W", "W", "W", "W", "W", "W", "W", "W", "W", "W", "W", "W", "W", "W", "W", "W", "W", "W", "W", "W", "W", "W", "W", "W", "W", "W", "W", "W", "W", "W", "W", "W", "W", "W", "W", "W", "W", "W", "W", "W", "W", "W", "W", "W", "W", "W", "W", "W", "W", "W", "W", "W", "W", "W", "W", "W", "W", "W", "W", "W", "W", "W", "W", "W", "W", "W", "W", "W", "W", "W", "W", "W", "W", "W", "W", "W", "W", "W", "W", "W", "W", "W", "W", "W", "W", "W", "W", "W", "W", "W", "W", "W", "W", "W", "W", "W", "W", "W"], "cell": [[9.5064, 0.0, 0.0], [0.0, 10.020625, -0.0], [0.0, 0.0, 18.675206]], "positions": [[2.373036, 4.049415, 14.532093], [3.667235, 2.016267, 15.774028], [3.725442, 5.015273, 16.673245], [2.123932, 3.023642, 17.701114], [0.545757, 0.999343, 0.038928], [3.714557, 4.023416, 1.012449], [2.123932, 1.999118, 2.02547], [2.141042, 5.017799, 3.053339], [3.667235, 3.006492, 3.952556], [1.078836, 2.016267, 13.290159], [2.605029, 0.00496, 12.390942], [2.622139, 3.023642, 11.363073], [1.031514, 0.999343, 10.350052], [8.953514, 9.033728, 9.376531], [2.622139, 1.999118, 8.363511], [1.020629, 0.007487, 7.335642], [1.078836, 3.006492, 6.436425], [2.373036, 0.973344, 5.19449], [3.957436, 9.059728, 14.532093], [5.251635, 7.02658, 15.774028], [5.309842, 0.00496, 16.673245], [3.708332, 8.033954, 17.701114], [2.130157, 6.009656, 0.038928], [5.298957, 9.033728, 1.012449], [3.708332, 7.00943, 2.02547], [3.725442, 0.007487, 3.053339], [5.251635, 8.016805, 3.952556], [2.663236, 7.02658, 13.290159], [4.189429, 5.015273, 12.390942], [4.206539, 8.033954, 11.363073], [2.615914, 6.009656, 10.350052], [1.031514, 4.023416, 9.376531], [4.206539, 7.00943, 8.363511], [2.605029, 5.017799, 7.335642], [2.663236, 8.016805, 6.436425], [3.957436, 5.983657, 5.19449], [5.541836, 4.049415, 14.532093], [6.836035, 2.016267, 15.774028], [6.894242, 5.015273, 16.673245], [5.292732, 3.023642, 17.701114], [3.714557, 0.999343, 0.038928], [6.883357, 4.023416, 1.012449], [5.292732, 1.999118, 2.02547], [5.309842, 5.017799, 3.053339], [6.836035, 3.006492, 3.952556], [4.247636, 2.016267, 13.290159], [5.773829, 0.00496, 12.390942], [5.790939, 3.023642, 11.363073], [4.200314, 0.999343, 10.350052], [2.615914, 9.033728, 9.376531], [5.790939, 1.999118, 8.363511], [4.189429, 0.007487, 7.335642], [4.247636, 3.006492, 6.436425], [5.541836, 0.973344, 5.19449], [7.126236, 9.059728, 14.532093], [8.420435, 7.02658, 15.774028], [8.478642, 0.00496, 16.673245], [6.877132, 8.033954, 17.701114], [5.298957, 6.009656, 0.038928], [8.467757, 9.033728, 1.012449], [6.877132, 7.00943, 2.02547], [6.894242, 0.007487, 3.053339], [8.420435, 8.016805, 3.952556], [5.832036, 7.02658, 13.290159], [7.358229, 5.015273, 12.390942], [7.375339, 8.033954, 11.363073], [5.784714, 6.009656, 10.350052], [4.200314, 4.023416, 9.376531], [7.375339, 7.00943, 8.363511], [5.773829, 5.017799, 7.335642], [5.832036, 8.016805, 6.436425], [7.126236, 5.983657, 5.19449], [8.710636, 4.049415, 14.532093], [0.498435, 2.016267, 15.774028], [0.556642, 5.015273, 16.673245], [8.461532, 3.023642, 17.701114], [6.883357, 0.999343, 0.038928], [0.545757, 4.023416, 1.012449], [8.461532, 1.999118, 2.02547], [8.478642, 5.017799, 3.053339], [0.498435, 3.006492, 3.952556], [7.416436, 2.016267, 13.290159], [8.942629, 0.00496, 12.390942], [8.959739, 3.023642, 11.363073], [7.369114, 0.999343, 10.350052], [5.784714, 9.033728, 9.376531], [8.959739, 1.999118, 8.363511], [7.358229, 0.007487, 7.335642], [7.416436, 3.006492, 6.436425], [8.710636, 0.973344, 5.19449], [0.788636, 9.059728, 14.532093], [2.082835, 7.02658, 15.774028], [2.141042, 0.00496, 16.673245], [0.539532, 8.033954, 17.701114], [8.467757, 6.009656, 0.038928], [2.130157, 9.033728, 1.012449], [0.539532, 7.00943, 2.02547], [0.556642, 0.007487, 3.053339], [2.082835, 8.016805, 3.952556], [9.000836, 7.02658, 13.290159], [1.020629, 5.015273, 12.390942], [1.037739, 8.033954, 11.363073], [8.953514, 6.009656, 10.350052], [7.369114, 4.023416, 9.376531], [1.037739, 7.00943, 8.363511], [8.942629, 5.017799, 7.335642], [9.000836, 8.016805, 6.436425], [0.788636, 5.983657, 5.19449]]}, "relaxed_by_dft_angstrom": {"symbols": ["W", "W", "W", "W", "W", "W", "W", "W", "W", "W", "W", "W", "W", "W", "W", "W", "W", "W", "W", "W", "W", "W", "W", "W", "W", "W", "W", "W", "W", "W", "W", "W", "W", "W", "W", "W", "W", "W", "W", "W", "W", "W", "W", "W", "W", "W", "W", "W", "W", "W", "W", "W", "W", "W", "W", "W", "W", "W", "W", "W", "W", "W", "W", "W", "W", "W", "W", "W", "W", "W", "W", "W", "W", "W", "W", "W", "W", "W", "W", "W", "W", "W", "W", "W", "W", "W", "W", "W", "W", "W", "W", "W", "W", "W", "W", "W", "W", "W", "W", "W", "W", "W", "W", "W", "W", "W", "W", "W"], "cell": [[9.5064, 0.0, 0.0], [0.0, 10.020625, 0.0], [0.0, 0.0, 18.675206]], "positions": [[2.373036, 4.037517, 14.532093], [3.594431, 2.003115, 15.765223], [3.662428, 5.007804, 16.67887], [2.076861, 3.022158, 17.704202], [0.490946, 1.002311, 0.036377], [3.659746, 4.020448, 1.015001], [2.076861, 2.000601, 2.022382], [2.078028, 5.025268, 3.047714], [3.594431, 3.019645, 3.961361], [1.15164, 2.003115, 13.298964], [2.668043, -0.002508, 12.385317], [2.66921, 3.022158, 11.359985], [1.086325, 1.002311, 10.352604], [9.008325, 9.030761, 9.37398], [2.66921, 2.000601, 8.366599], [1.083643, 0.014955, 7.341267], [1.15164, 3.019645, 6.42762], [2.373036, 0.985242, 5.19449], [3.957436, 9.047829, 14.532093], [5.178831, 7.013427, 15.765223], [5.246828, -0.002508, 16.67887], [3.661261, 8.032471, 17.704202], [2.075346, 6.012623, 0.036377], [5.244146, 9.030761, 1.015001], [3.661261, 7.010914, 2.022382], [3.662428, 0.014955, 3.047714], [5.178831, 8.029957, 3.961361], [2.73604, 7.013427, 13.298964], [4.252443, 5.007804, 12.385317], [4.25361, 8.032471, 11.359985], [2.670725, 6.012623, 10.352604], [1.086325, 4.020448, 9.37398], [4.25361, 7.010914, 8.366599], [2.668043, 5.025268, 7.341267], [2.73604, 8.029957, 6.42762], [3.957436, 5.995555, 5.19449], [5.541836, 4.037517, 14.532093], [6.763231, 2.003115, 15.765223], [6.831228, 5.007804, 16.67887], [5.245661, 3.022158, 17.704202], [3.659746, 1.002311, 0.036377], [6.828546, 4.020448, 1.015001], [5.245661, 2.000601, 2.022382], [5.246828, 5.025268, 3.047714], [6.763231, 3.019645, 3.961361], [4.32044, 2.003115, 13.298964], [5.836843, -0.002508, 12.385317], [5.83801, 3.022158, 11.359985], [4.255125, 1.002311, 10.352604], [2.670725, 9.030761, 9.37398], [5.83801, 2.000601, 8.366599], [4.252443, 0.014955, 7.341267], [4.32044, 3.019645, 6.42762], [5.541836, 0.985242, 5.19449], [7.126236, 9.047829, 14.532093], [8.347631, 7.013427, 15.765223], [8.415628, -0.002508, 16.67887], [6.830061, 8.032471, 17.704202], [5.244146, 6.012623, 0.036377], [8.412946, 9.030761, 1.015001], [6.830061, 7.010914, 2.022382], [6.831228, 0.014955, 3.047714], [8.347631, 8.029957, 3.961361], [5.90484, 7.013427, 13.298964], [7.421243, 5.007804, 12.385317], [7.42241, 8.032471, 11.359985], [5.839525, 6.012623, 10.352604], [4.255125, 4.020448, 9.37398], [7.42241, 7.010914, 8.366599], [5.836843, 5.025268, 7.341267], [5.90484, 8.029957, 6.42762], [7.126236, 5.995555, 5.19449], [8.710636, 4.037517, 14.532093], [0.425631, 2.003115, 15.765223], [0.493628, 5.007804, 16.67887], [8.414461, 3.022158, 17.704202], [6.828546, 1.002311, 0.036377], [0.490946, 4.020448, 1.015001], [8.414461, 2.000601, 2.022382], [8.415628, 5.025268, 3.047714], [0.425631, 3.019645, 3.961361], [7.48924, 2.003115, 13.298964], [9.005643, -0.002508, 12.385317], [9.00681, 3.022158, 11.359985], [7.423925, 1.002311, 10.352604], [5.839525, 9.030761, 9.37398], [9.00681, 2.000601, 8.366599], [7.421243, 0.014955, 7.341267], [7.48924, 3.019645, 6.42762], [8.710636, 0.985242, 5.19449], [0.788636, 9.047829, 14.532093], [2.010031, 7.013427, 15.765223], [2.078028, -0.002508, 16.67887], [0.492461, 8.032471, 17.704202], [8.412946, 6.012623, 0.036377], [2.075346, 9.030761, 1.015001], [0.492461, 7.010914, 2.022382], [0.493628, 0.014955, 3.047714], [2.010031, 8.029957, 3.961361], [9.07364, 7.013427, 13.298964], [1.083643, 5.007804, 12.385317], [1.08481, 8.032471, 11.359985], [9.008325, 6.012623, 10.352604], [7.423925, 4.020448, 9.37398], [1.08481, 7.010914, 8.366599], [9.005643, 5.025268, 7.341267], [9.07364, 8.029957, 6.42762], [0.788636, 5.995555, 5.19449]]}}, {"cell": "Σ5(310) tilt boundary with one Ta", "site": "in place of one W, 0.0 Å from site 2, 14 neighbours at 2.71–3.36 Å and the next at 4.23", "energy_from_the_grain_eV": -0.112, "k_mesh": [4, 3, 2], "energy_eV": -1122427.3070468665, "stress_GPa": [[5.0944, 0.0, 0.0185], [0.0, 3.1292, 0.0], [0.0185, 0.0, -0.1296]], "total_site_moment_bohr_magnetons": 0.0, "start_made_by": "relaxation in the learned potential PET-OMat", "start_angstrom": {"symbols": ["W", "W", "W", "W", "W", "W", "W", "W", "W", "W", "W", "W", "W", "W", "W", "W", "W", "W", "W", "W", "W", "W", "W", "W", "W", "W", "W", "W", "W", "W", "W", "W", "W", "W", "W", "W", "W", "W", "W", "W", "W", "W", "W", "W", "W", "W", "W", "W", "W", "W", "W", "W", "W", "W", "W", "W", "W", "W", "W", "W", "W", "W", "W", "W", "W", "W", "W", "W", "W", "W", "W", "Ta", "W", "W", "W", "W", "W", "W", "W", "W", "W", "W", "W", "W", "W", "W", "W", "W", "W", "W", "W", "W", "W", "W", "W", "W", "W", "W", "W", "W", "W", "W", "W", "W", "W", "W", "W", "W"], "cell": [[9.5064, 0.0, 0.0], [0.0, 10.020625, 0.0], [0.0, 0.0, 18.675206]], "positions": [[2.374177, 4.040612, 14.537869], [3.59732, 2.005761, 15.770535], [3.665601, 5.010444, 16.682669], [2.080362, 3.023915, 17.70618], [0.495124, 1.005094, 0.040673], [3.662568, 4.022587, 1.018564], [2.081308, 2.005301, 2.026484], [2.080887, 5.028235, 3.05057], [3.596783, 3.019805, 3.966535], [1.151034, 2.005761, 13.305203], [2.666851, 0.00012, 12.392539], [2.667991, 3.023915, 11.369557], [1.084893, 1.004603, 10.359398], [9.006905, 9.032566, 9.381873], [2.667045, 2.005301, 8.374047], [1.082766, 0.016203, 7.347208], [1.151571, 3.019805, 6.433998], [2.374177, 0.989256, 5.200266], [3.958228, 9.051792, 14.537818], [5.18083, 7.017234, 15.769916], [5.249763, 0.000163, 16.683344], [3.664492, 8.035811, 17.708414], [2.079775, 6.015304, 0.038577], [5.247848, 9.032566, 1.018659], [3.66578, 7.014521, 2.025174], [3.665588, 0.016203, 3.053323], [5.18149, 8.032265, 3.970415], [2.73541, 7.016925, 13.305712], [4.251091, 5.010663, 12.393673], [4.252402, 8.036206, 11.368018], [2.668578, 6.015304, 10.361955], [1.085785, 4.022587, 9.381968], [4.246581, 7.0163, 8.379916], [2.667467, 5.028235, 7.349961], [2.733693, 8.032685, 6.434577], [3.955514, 5.99944, 5.196463], [5.542593, 4.039457, 14.537609], [6.766093, 2.005314, 15.770119], [6.834211, 5.010679, 16.680375], [5.248158, 3.024054, 17.707374], [3.66346, 1.004603, 0.041134], [6.83006, 4.020133, 1.010699], [5.249022, 1.999334, 2.024866], [5.240989, 5.020949, 3.034079], [6.77107, 3.023851, 3.960437], [4.319101, 2.005515, 13.305273], [5.835524, 0.000543, 12.393273], [5.837027, 3.024138, 11.369106], [4.253229, 1.005094, 10.359859], [2.668241, 9.034059, 9.381788], [5.835865, 1.999396, 8.377208], [4.251399, 0.018865, 7.348453], [4.318984, 3.023451, 6.43497], [5.543123, 0.992883, 5.19904], [7.127377, 9.052062, 14.537869], [8.350141, 7.017303, 15.76887], [8.41923, 0.000543, 16.682464], [6.833131, 8.035418, 17.708361], [5.24792, 6.016182, 0.0358], [8.416701, 9.033564, 1.015478], [6.835519, 7.01278, 2.02651], [6.832891, 0.01801, 3.052455], [8.371376, 8.047009, 3.955122], [5.904613, 7.017303, 13.306868], [7.420543, 5.010679, 12.395362], [7.421622, 8.035418, 11.367376], [5.838636, 6.016953, 10.367663], [4.254349, 4.023261, 9.383883], [7.419234, 7.01278, 8.374021], [5.823875, 5.02219, 7.381319], [5.883378, 8.047009, 6.445411], [7.127377, 5.965167, 5.200266], [8.712161, 4.039457, 14.538128], [0.429253, 2.005515, 15.770465], [0.497263, 5.010663, 16.682064], [8.417726, 3.024138, 17.706631], [6.831857, 1.003453, 0.039659], [0.494004, 4.023261, 1.016649], [8.418888, 1.999396, 2.023323], [8.430879, 5.02219, 3.019213], [0.42937, 3.023451, 3.965562], [7.488661, 2.005314, 13.30562], [9.004991, 0.000163, 12.392393], [9.006595, 3.024054, 11.368363], [7.422896, 1.003453, 10.360874], [5.838052, 9.033564, 9.385054], [9.005731, 1.999334, 8.375665], [7.421863, 0.01801, 7.348076], [7.483684, 3.023851, 6.440095], [8.711631, 0.992883, 5.201491], [0.790126, 9.051792, 14.537919], [2.012944, 7.016925, 15.770026], [2.081503, 0.00012, 16.683198], [0.495951, 8.036206, 17.707719], [8.416117, 6.016953, 0.032869], [2.080112, 9.034059, 1.018744], [0.501772, 7.0163, 2.020616], [0.496955, 0.018865, 3.052078], [2.014661, 8.032685, 3.965956], [9.073924, 7.017234, 13.305822], [1.082753, 5.010444, 12.393068], [1.083861, 8.035811, 11.367323], [9.006833, 6.016182, 10.364732], [7.424693, 4.020133, 9.389833], [1.082573, 7.014521, 8.375357], [9.013765, 5.020949, 7.366452], [9.073264, 8.032265, 6.430117], [0.79284, 5.99944, 5.204068]]}, "relaxed_by_dft_angstrom": {"symbols": ["W", "W", "W", "W", "W", "W", "W", "W", "W", "W", "W", "W", "W", "W", "W", "W", "W", "W", "W", "W", "W", "W", "W", "W", "W", "W", "W", "W", "W", "W", "W", "W", "W", "W", "W", "W", "W", "W", "W", "W", "W", "W", "W", "W", "W", "W", "W", "W", "W", "W", "W", "W", "W", "W", "W", "W", "W", "W", "W", "W", "W", "W", "W", "W", "W", "W", "W", "W", "W", "W", "W", "Ta", "W", "W", "W", "W", "W", "W", "W", "W", "W", "W", "W", "W", "W", "W", "W", "W", "W", "W", "W", "W", "W", "W", "W", "W", "W", "W", "W", "W", "W", "W", "W", "W", "W", "W", "W", "W"], "cell": [[9.5064, 0.0, 0.0], [0.0, 10.020625, 0.0], [0.0, 0.0, 18.675206]], "positions": [[2.374177, 4.039075, 14.537869], [3.591523, 2.004817, 15.770252], [3.661367, 5.010437, 16.682682], [2.075105, 3.025022, 17.705896], [0.488851, 1.00569, 0.041841], [3.656627, 4.023216, 1.018186], [2.074161, 2.00464, 2.027264], [2.076562, 5.029121, 3.049634], [3.59028, 3.020608, 3.966544], [1.156831, 2.004817, 13.305486], [2.671312, -0.000359, 12.392688], [2.673249, 3.025022, 11.369842], [1.090533, 1.004438, 10.358978], [9.011966, 9.03296, 9.38212], [2.674193, 2.00464, 8.373268], [1.08742, 0.017094, 7.346972], [1.158074, 3.020608, 6.433988], [2.374177, 0.988673, 5.200266], [3.957923, 9.052439, 14.537989], [5.175169, 7.01726, 15.768593], [5.245396, -0.000333, 16.683521], [3.659123, 8.036234, 17.707827], [2.073806, 6.016256, 0.037507], [5.242787, 9.03296, 1.018412], [3.659672, 7.014317, 2.024342], [3.660934, 0.017094, 3.05356], [5.176311, 8.031428, 3.969215], [2.741129, 7.01649, 13.306754], [4.254956, 5.010139, 12.393814], [4.257612, 8.03685, 11.368621], [2.674548, 6.016256, 10.363024], [1.091727, 4.023216, 9.382345], [4.253263, 7.01613, 8.379183], [2.671792, 5.029121, 7.350898], [2.741047, 8.032767, 6.433255], [3.954759, 5.995945, 5.197033], [5.542525, 4.038673, 14.537515], [6.759852, 2.004873, 15.769853], [6.829919, 5.010917, 16.679984], [5.242809, 3.024436, 17.706554], [3.657821, 1.004438, 0.041554], [6.824204, 4.01954, 1.010201], [5.24317, 1.998397, 2.024929], [5.237155, 5.020794, 3.035823], [6.764457, 3.022937, 3.959898], [4.325316, 2.005255, 13.305443], [5.839984, 0.000568, 12.393518], [5.843, 3.024759, 11.369954], [4.259503, 1.00569, 10.358691], [2.674033, 9.034049, 9.380776], [5.841418, 1.999035, 8.376299], [4.255615, 0.01916, 7.346998], [4.326906, 3.028492, 6.432151], [5.541604, 0.99336, 5.198072], [7.127377, 9.050458, 14.537869], [8.345009, 7.017449, 15.768602], [8.41477, 0.000568, 16.68222], [6.827845, 8.036318, 17.706461], [5.242654, 6.016416, 0.035765], [8.411887, 9.034108, 1.015468], [6.829981, 7.01177, 2.025279], [6.828608, 0.017651, 3.054652], [8.364808, 8.049972, 3.955925], [5.909745, 7.017449, 13.307136], [7.424835, 5.010917, 12.395754], [7.426908, 8.036318, 11.369277], [5.844081, 6.018305, 10.36917], [4.260249, 4.024214, 9.383994], [7.424772, 7.01177, 8.375253], [5.828047, 5.022664, 7.386938], [5.889945, 8.049972, 6.444607], [7.127377, 5.951855, 5.200266], [8.712228, 4.038673, 14.538222], [0.423037, 2.005255, 15.770294], [0.493398, 5.010139, 16.681924], [8.411753, 3.024759, 17.705784], [6.826297, 1.003486, 0.040222], [0.488104, 4.024214, 1.016538], [8.413336, 1.999035, 2.024233], [8.426707, 5.022664, 3.013594], [0.421448, 3.028492, 3.968381], [7.494901, 2.004873, 13.305885], [9.009357, -0.000333, 12.392217], [9.011945, 3.024436, 11.369184], [7.428457, 1.003486, 10.360309], [5.842866, 9.034108, 9.385063], [9.011584, 1.998397, 8.375603], [7.426146, 0.017651, 7.345879], [7.490296, 3.022937, 6.440634], [8.713149, 0.99336, 5.202459], [0.790431, 9.052439, 14.537749], [2.007225, 7.01649, 15.768984], [2.077042, -0.000359, 16.68305], [0.490741, 8.03685, 17.707117], [8.410673, 6.018305, 0.031361], [2.07432, 9.034049, 1.019755], [0.49509, 7.01613, 2.021349], [0.492739, 0.01916, 3.053534], [2.007307, 8.032767, 3.967277], [9.079585, 7.01726, 13.307144], [1.086986, 5.010437, 12.393055], [1.089231, 8.036234, 11.36791], [9.0121, 6.016416, 10.364767], [7.430549, 4.01954, 9.390331], [1.088682, 7.014317, 8.376189], [9.017598, 5.020794, 7.364709], [9.078442, 8.031428, 6.431317], [0.793594, 5.995945, 5.203498]]}}, {"cell": "Σ5(310) tilt boundary with one Ta", "site": "in place of one W, 0.0 Å from site 4, 14 neighbours at 2.68–3.33 Å and the next at 4.40", "energy_from_the_grain_eV": 0.119, "k_mesh": [4, 3, 2], "energy_eV": -1122427.0779382999, "stress_GPa": [[5.0443, -0.0096, 0.0174], [-0.0096, 3.0335, -0.023], [0.0174, -0.023, 0.0811]], "total_site_moment_bohr_magnetons": 0.0, "start_made_by": "relaxation in the learned potential PET-OMat", "start_angstrom": {"symbols": ["W", "W", "W", "Ta", "W", "W", "W", "W", "W", "W", "W", "W", "W", "W", "W", "W", "W", "W", "W", "W", "W", "W", "W", "W", "W", "W", "W", "W", "W", "W", "W", "W", "W", "W", "W", "W", "W", "W", "W", "W", "W", "W", "W", "W", "W", "W", "W", "W", "W", "W", "W", "W", "W", "W", "W", "W", "W", "W", "W", "W", "W", "W", "W", "W", "W", "W", "W", "W", "W", "W", "W", "W", "W", "W", "W", "W", "W", "W", "W", "W", "W", "W", "W", "W", "W", "W", "W", "W", "W", "W", "W", "W", "W", "W", "W", "W", "W", "W", "W", "W", "W", "W", "W", "W", "W", "W", "W", "W"], "cell": [[9.5064, 0.0, 0.0], [0.0, 10.020625, 0.0], [0.0, 0.0, 18.675206]], "positions": [[2.374044, 4.040123, 14.539911], [3.600077, 1.999488, 15.749669], [3.673333, 5.025358, 16.673584], [2.081774, 3.029395, 17.702579], [0.481003, 0.994327, 0.048477], [3.668668, 4.029656, 1.032247], [2.07636, 2.002169, 2.03285], [2.07784, 5.031032, 3.058439], [3.591434, 3.02254, 3.971543], [1.155913, 2.0058, 13.298534], [2.670992, -0.002098, 12.389975], [2.672514, 3.023487, 11.363138], [1.089101, 1.002478, 10.357391], [9.011375, 9.031136, 9.379879], [2.671781, 2.001288, 8.372297], [1.0856, 0.015694, 7.348352], [1.154363, 3.021539, 6.434876], [2.375205, 0.987971, 5.20289], [3.959924, 9.046657, 14.536044], [5.181394, 7.01943, 15.769851], [5.24625, -0.001187, 16.684585], [3.661519, 8.036183, 17.711388], [2.074175, 6.018857, 0.042263], [5.243868, 9.034825, 1.022455], [3.660545, 7.016864, 2.030971], [3.662235, 0.018487, 3.058777], [5.178638, 8.033403, 3.967368], [2.739453, 7.012364, 13.303263], [4.255259, 5.008987, 12.389328], [4.256871, 8.033256, 11.364928], [2.673504, 6.013186, 10.358218], [1.089136, 4.021287, 9.378696], [4.256112, 7.01197, 8.372514], [2.670499, 5.026548, 7.347653], [2.738424, 8.031964, 6.434906], [3.959972, 5.9991, 5.202139], [5.545021, 4.038963, 14.53751], [6.760765, 2.005563, 15.76879], [6.831408, 5.010503, 16.684464], [5.249718, 3.025366, 17.709224], [3.66785, 0.994936, 0.047674], [6.829131, 4.023513, 1.021582], [5.246786, 2.003707, 2.032857], [5.24575, 5.029748, 3.053091], [6.761343, 3.024564, 3.969043], [4.325448, 2.003652, 13.29782], [5.840239, -0.001954, 12.388811], [5.84179, 3.023262, 11.36301], [4.257866, 1.002452, 10.35711], [2.673553, 9.031154, 9.379874], [5.840807, 2.001434, 8.372314], [4.254918, 0.015653, 7.347936], [4.323307, 3.02156, 6.435027], [5.544237, 0.988394, 5.202424], [7.127165, 9.052947, 14.535685], [8.346331, 7.018555, 15.770111], [8.410333, -0.004327, 16.686462], [6.83075, 8.03599, 17.712306], [5.244971, 6.018392, 0.042123], [8.412613, 9.03513, 1.023091], [6.829554, 7.013868, 2.030639], [6.830871, 0.019036, 3.056562], [8.347146, 8.033507, 3.967491], [5.908067, 7.014178, 13.303505], [7.423247, 5.009883, 12.388391], [7.425754, 8.03347, 11.364941], [5.842385, 6.013346, 10.357846], [4.258073, 4.021396, 9.378641], [7.425005, 7.012045, 8.372346], [5.839407, 5.026706, 7.347431], [5.907188, 8.031783, 6.433967], [7.128786, 5.999464, 5.203066], [8.707551, 4.040934, 14.533291], [0.404267, 1.995563, 15.751367], [0.482661, 5.026759, 16.672797], [8.414515, 3.025245, 17.708925], [6.827467, 1.00631, 0.043788], [0.482909, 4.029593, 1.032798], [8.412, 2.003737, 2.032871], [8.414735, 5.030092, 3.054013], [0.423513, 3.02362, 3.971264], [7.49178, 2.004787, 13.303871], [9.008268, -0.00098, 12.390472], [9.009698, 3.023514, 11.363632], [7.427203, 1.002616, 10.358152], [5.842445, 9.031128, 9.379554], [9.009421, 2.001393, 8.372443], [7.423323, 0.015714, 7.348065], [7.491852, 3.021562, 6.434309], [8.712726, 0.988265, 5.202728], [0.78968, 9.047979, 14.535754], [2.010924, 7.025078, 15.768243], [2.075658, -0.000254, 16.684243], [0.493195, 8.036102, 17.711478], [8.410868, 6.018643, 0.04308], [2.075138, 9.031258, 1.024177], [0.492146, 7.017222, 2.031033], [0.493432, 0.018654, 3.059112], [2.009658, 8.034188, 3.969287], [9.076498, 7.014289, 13.303743], [1.085205, 5.009737, 12.388934], [1.087951, 8.033632, 11.36536], [9.011726, 6.013161, 10.358222], [7.426838, 4.021247, 9.378959], [1.087338, 7.011823, 8.372525], [9.007877, 5.02667, 7.347456], [9.075801, 8.032405, 6.434141], [0.790902, 5.999377, 5.202771]]}, "relaxed_by_dft_angstrom": {"symbols": ["W", "W", "W", "Ta", "W", "W", "W", "W", "W", "W", "W", "W", "W", "W", "W", "W", "W", "W", "W", "W", "W", "W", "W", "W", "W", "W", "W", "W", "W", "W", "W", "W", "W", "W", "W", "W", "W", "W", "W", "W", "W", "W", "W", "W", "W", "W", "W", "W", "W", "W", "W", "W", "W", "W", "W", "W", "W", "W", "W", "W", "W", "W", "W", "W", "W", "W", "W", "W", "W", "W", "W", "W", "W", "W", "W", "W", "W", "W", "W", "W", "W", "W", "W", "W", "W", "W", "W", "W", "W", "W", "W", "W", "W", "W", "W", "W", "W", "W", "W", "W", "W", "W", "W", "W", "W", "W", "W", "W"], "cell": [[9.5064, 0.0, 0.0], [0.0, 10.020625, 0.0], [0.0, 0.0, 18.675206]], "positions": [[2.371191, 4.03547, 14.541293], [3.596834, 1.99208, 15.752619], [3.671418, 5.024082, 16.67011], [2.076597, 3.029163, 17.703868], [0.478863, 0.994449, 0.049693], [3.66577, 4.030462, 1.032197], [2.07445, 2.002772, 2.033451], [2.076297, 5.029515, 3.058163], [3.590035, 3.02176, 3.97089], [1.156584, 2.007227, 13.297978], [2.673281, -0.00109, 12.391193], [2.675031, 3.024694, 11.36432], [1.092008, 1.003714, 10.357091], [9.01373, 9.032346, 9.379775], [2.674976, 2.002324, 8.372656], [1.088106, 0.016847, 7.347667], [1.157744, 3.021311, 6.434388], [2.374366, 0.987851, 5.203442], [3.960806, 9.04751, 14.534722], [5.178586, 7.018053, 15.771684], [5.243622, -0.001929, 16.684957], [3.657632, 8.036115, 17.711275], [2.072341, 6.018924, 0.042025], [5.241301, 9.036194, 1.022873], [3.657817, 7.016805, 2.030887], [3.660975, 0.017249, 3.060292], [5.177058, 8.032594, 3.968048], [2.744414, 7.013236, 13.30584], [4.258174, 5.009231, 12.38942], [4.259573, 8.034063, 11.366146], [2.676312, 6.014198, 10.35857], [1.091635, 4.022619, 9.378644], [4.258909, 7.012815, 8.372327], [2.672457, 5.027747, 7.346893], [2.742228, 8.031938, 6.433794], [3.959215, 5.998121, 5.201141], [5.54459, 4.039123, 14.535502], [6.754799, 2.004118, 15.767276], [6.829152, 5.010044, 16.683702], [5.24424, 3.026446, 17.708502], [3.666114, 0.994988, 0.049065], [6.826367, 4.023609, 1.021326], [5.244351, 2.00367, 2.032763], [5.24515, 5.028312, 3.052816], [6.76095, 3.023553, 3.968609], [4.3288, 2.005919, 13.299386], [5.841987, -0.001788, 12.389318], [5.844339, 3.024487, 11.363564], [4.260814, 1.003847, 10.35706], [2.676097, 9.032195, 9.380304], [5.843553, 2.002399, 8.371993], [4.257103, 0.016928, 7.34748], [4.326871, 3.021753, 6.434055], [5.543139, 0.988104, 5.20174], [7.128292, 9.052799, 14.534786], [8.342046, 7.017804, 15.77194], [8.407221, -0.004428, 16.686736], [6.826259, 8.03563, 17.712371], [5.241885, 6.01887, 0.043037], [8.41062, 9.036262, 1.022816], [6.82714, 7.013111, 2.029679], [6.829598, 0.018111, 3.054911], [8.345049, 8.030892, 3.967702], [5.912218, 7.015151, 13.305511], [7.42533, 5.009431, 12.389189], [7.428247, 8.033774, 11.36583], [5.845154, 6.014818, 10.357867], [4.260805, 4.022644, 9.378681], [7.427793, 7.013042, 8.372022], [5.841032, 5.027851, 7.347093], [5.910619, 8.031723, 6.433359], [7.127939, 5.998265, 5.20325], [8.704883, 4.039251, 14.533258], [0.400196, 1.989702, 15.75132], [0.480797, 5.025529, 16.67096], [8.412899, 3.025073, 17.70672], [6.824774, 1.006727, 0.042828], [0.480668, 4.030865, 1.032517], [8.409954, 2.003712, 2.032549], [8.4134, 5.028763, 3.053047], [0.420973, 3.02304, 3.972754], [7.497182, 2.005479, 13.303681], [9.01067, -0.001578, 12.38965], [9.012263, 3.024556, 11.363094], [7.429864, 1.004031, 10.35792], [5.844933, 9.032449, 9.379351], [9.012258, 2.002101, 8.372133], [7.42562, 0.01698, 7.347784], [7.494986, 3.021531, 6.433654], [8.710989, 0.987648, 5.201528], [0.790947, 9.049235, 14.534607], [2.007279, 7.022062, 15.769395], [2.071471, -0.001121, 16.685024], [0.488859, 8.035969, 17.710463], [8.408357, 6.018358, 0.042702], [2.072582, 9.033769, 1.024937], [0.489698, 7.017194, 2.030181], [0.491945, 0.017725, 3.060035], [2.006994, 8.032726, 3.96999], [9.080445, 7.013759, 13.306448], [1.087496, 5.010211, 12.390608], [1.090739, 8.033908, 11.366627], [9.014136, 6.014688, 10.358466], [7.429397, 4.022665, 9.37831], [1.090181, 7.012952, 8.372242], [9.009778, 5.027736, 7.346846], [9.079636, 8.032667, 6.432837], [0.790664, 5.998185, 5.201962]]}}, {"cell": "Σ5(310) tilt boundary with one Ta", "site": "in place of one W, 0.0 Å from site 3, 13 neighbours at 2.71–3.20 Å and the next at 3.99", "energy_from_the_grain_eV": 0.143, "k_mesh": [4, 3, 2], "energy_eV": -1122427.05300562, "stress_GPa": [[5.0025, 0.0122, 0.0197], [0.0122, 2.9787, -0.1147], [0.0197, -0.1147, 0.0554]], "total_site_moment_bohr_magnetons": 0.0, "start_made_by": "relaxation in the learned potential PET-OMat", "start_angstrom": {"symbols": ["W", "W", "W", "W", "W", "W", "W", "W", "W", "W", "W", "W", "W", "W", "W", "W", "W", "W", "W", "W", "W", "W", "W", "W", "W", "W", "W", "W", "W", "W", "W", "W", "W", "W", "W", "W", "W", "W", "W", "W", "W", "W", "W", "W", "W", "W", "W", "W", "W", "W", "W", "W", "W", "W", "W", "W", "W", "W", "W", "W", "W", "Ta", "W", "W", "W", "W", "W", "W", "W", "W", "W", "W", "W", "W", "W", "W", "W", "W", "W", "W", "W", "W", "W", "W", "W", "W", "W", "W", "W", "W", "W", "W", "W", "W", "W", "W", "W", "W", "W", "W", "W", "W", "W", "W", "W", "W", "W", "W"], "cell": [[9.5064, 0.0, 0.0], [0.0, 10.020625, 0.0], [0.0, 0.0, 18.675206]], "positions": [[2.37394, 4.039551, 14.5374], [3.596807, 2.00474, 15.768759], [3.665051, 5.008037, 16.682232], [2.07985, 3.020389, 17.707638], [0.495398, 1.000561, 0.040114], [3.662467, 4.016658, 1.017285], [2.08175, 1.999173, 2.027752], [2.079794, 5.024749, 3.049075], [3.595398, 3.025787, 3.969305], [1.150741, 2.005715, 13.30347], [2.667602, 0.001654, 12.391294], [2.668742, 3.027061, 11.36679], [1.08536, 1.006699, 10.359846], [9.007602, 9.036829, 9.379228], [2.666406, 2.006127, 8.376528], [1.085271, 0.020955, 7.350315], [1.150364, 3.025467, 6.434749], [2.375949, 0.988553, 5.20109], [3.958068, 9.050504, 14.538972], [5.180201, 7.015715, 15.767959], [5.2502, -0.001661, 16.681564], [3.664821, 8.033183, 17.709299], [2.078372, 6.011213, 0.035523], [5.239241, 9.023503, 1.013772], [3.662995, 7.005819, 2.02123], [3.660717, 0.012954, 3.057012], [5.156488, 8.000187, 3.971089], [2.73548, 7.016876, 13.302909], [4.252026, 5.012814, 12.391905], [4.254109, 8.037591, 11.364833], [2.670344, 6.018428, 10.359633], [1.085039, 4.026165, 9.382154], [4.254712, 7.018989, 8.370312], [2.662562, 5.032799, 7.353654], [2.738421, 8.034694, 6.43017], [3.95595, 5.985154, 5.203596], [5.542784, 4.039702, 14.537227], [6.765673, 2.004184, 15.769528], [6.833601, 5.007568, 16.68113], [5.248612, 3.02086, 17.7064], [3.661474, 1.001302, 0.040358], [6.830681, 4.021009, 1.016983], [5.244311, 2.005243, 2.025707], [5.246578, 5.024205, 3.047329], [6.766813, 3.031742, 3.968914], [4.319524, 2.005553, 13.30367], [5.836507, 0.00195, 12.390811], [5.837639, 3.027247, 11.367421], [4.254532, 1.00681, 10.359865], [2.670475, 9.03544, 9.380024], [5.836355, 2.007575, 8.378141], [4.251548, 0.021318, 7.349905], [4.312733, 3.032677, 6.442205], [5.521832, 1.031505, 5.227559], [7.126827, 9.050989, 14.537816], [8.348892, 7.015757, 15.767614], [8.418506, -0.002068, 16.681892], [6.832842, 8.031157, 17.707405], [5.247471, 6.008868, 0.036502], [8.419572, 9.024885, 1.0167], [6.833718, 7.008368, 2.029224], [6.834756, 0.010117, 3.089496], [8.381828, 7.991458, 3.970238], [5.9043, 7.017266, 13.302982], [7.420887, 5.012839, 12.391756], [7.422517, 8.037743, 11.364527], [5.839213, 6.018664, 10.358902], [4.254044, 4.02702, 9.383556], [7.421803, 7.018536, 8.370582], [5.83366, 5.034048, 7.351571], [5.91246, 8.040166, 6.425572], [7.127751, 5.987287, 5.201449], [8.711512, 4.03943, 14.537138], [0.428008, 2.00467, 15.768552], [0.495795, 5.007844, 16.681865], [8.416986, 3.021291, 17.705097], [6.831358, 1.000018, 0.044643], [0.49287, 4.015874, 1.016362], [8.426742, 2.009587, 2.021826], [8.417748, 5.022287, 3.04579], [0.433572, 3.028177, 3.964445], [7.488289, 2.005725, 13.303246], [9.005099, 0.001888, 12.390976], [9.006329, 3.027195, 11.366763], [7.423616, 1.006878, 10.358188], [5.839644, 9.036231, 9.378539], [9.00546, 2.007282, 8.37579], [7.422258, 0.024899, 7.342802], [7.484424, 3.031361, 6.440027], [8.731109, 1.014463, 5.213767], [0.789041, 9.051068, 14.538536], [2.010597, 7.015507, 15.76594], [2.080976, -0.002573, 16.682903], [0.495396, 8.032553, 17.708294], [8.415597, 6.009592, 0.03651], [2.076269, 9.030041, 1.018901], [0.5003, 7.004295, 2.01931], [0.497665, 0.012617, 3.060199], [2.015947, 8.02673, 3.962671], [9.073132, 7.017274, 13.302888], [1.08305, 5.012517, 12.391891], [1.084735, 8.037446, 11.364965], [9.007675, 6.018201, 10.358795], [7.423035, 4.026737, 9.382476], [1.085113, 7.017263, 8.372638], [9.004107, 5.031687, 7.349477], [9.076676, 8.036584, 6.436585], [0.792807, 5.997208, 5.199791]]}, "relaxed_by_dft_angstrom": {"symbols": ["W", "W", "W", "W", "W", "W", "W", "W", "W", "W", "W", "W", "W", "W", "W", "W", "W", "W", "W", "W", "W", "W", "W", "W", "W", "W", "W", "W", "W", "W", "W", "W", "W", "W", "W", "W", "W", "W", "W", "W", "W", "W", "W", "W", "W", "W", "W", "W", "W", "W", "W", "W", "W", "W", "W", "W", "W", "W", "W", "W", "W", "Ta", "W", "W", "W", "W", "W", "W", "W", "W", "W", "W", "W", "W", "W", "W", "W", "W", "W", "W", "W", "W", "W", "W", "W", "W", "W", "W", "W", "W", "W", "W", "W", "W", "W", "W", "W", "W", "W", "W", "W", "W", "W", "W", "W", "W", "W", "W"], "cell": [[9.5064, 0.0, 0.0], [0.0, 10.020625, 0.0], [0.0, 0.0, 18.675206]], "positions": [[2.374272, 4.037863, 14.53596], [3.592513, 2.003323, 15.770078], [3.661696, 5.007526, 16.682436], [2.075003, 3.020271, 17.707566], [0.490961, 1.000848, 0.039946], [3.658214, 4.016227, 1.017425], [2.077405, 1.999239, 2.028981], [2.077146, 5.024348, 3.047966], [3.589912, 3.024627, 3.970233], [1.155351, 2.006375, 13.30417], [2.671155, 0.001402, 12.391735], [2.672325, 3.027442, 11.368152], [1.089042, 1.007974, 10.359856], [9.010596, 9.038054, 9.378722], [2.670752, 2.007814, 8.377536], [1.088108, 0.022781, 7.350075], [1.155725, 3.027324, 6.436512], [2.372345, 0.990694, 5.202749], [3.957573, 9.048565, 14.538207], [5.17612, 7.013047, 15.768304], [5.247081, -0.002196, 16.680335], [3.659817, 8.032553, 17.708553], [2.075289, 6.011274, 0.035866], [5.235949, 9.02383, 1.012666], [3.658118, 7.005563, 2.022717], [3.659233, 0.013228, 3.056602], [5.1572, 8.003102, 3.971007], [2.740342, 7.017767, 13.303573], [4.255792, 5.012495, 12.392249], [4.258224, 8.0388, 11.36521], [2.673894, 6.019301, 10.360827], [1.088733, 4.027268, 9.383258], [4.258257, 7.020031, 8.372372], [2.667429, 5.035147, 7.354792], [2.745624, 8.034236, 6.429734], [3.955056, 5.985435, 5.20212], [5.543506, 4.038498, 14.535841], [6.760966, 2.002294, 15.768686], [6.83038, 5.006657, 16.681535], [5.243901, 3.02082, 17.704589], [3.657708, 1.000816, 0.040341], [6.827187, 4.018767, 1.016651], [5.239237, 2.004897, 2.025234], [5.244326, 5.023431, 3.047165], [6.762601, 3.030785, 3.969966], [4.324533, 2.005839, 13.305058], [5.840216, 0.001433, 12.390743], [5.841377, 3.027803, 11.368016], [4.259175, 1.008149, 10.359265], [2.674409, 9.036829, 9.380372], [5.841775, 2.007838, 8.37628], [4.252742, 0.022653, 7.348875], [4.318563, 3.035406, 6.442506], [5.517001, 1.032173, 5.230112], [7.127276, 9.049564, 14.536517], [8.344059, 7.013358, 15.768416], [8.415485, -0.002671, 16.680224], [6.828018, 8.030907, 17.706051], [5.244365, 6.008881, 0.037138], [8.416456, 9.024852, 1.014746], [6.829391, 7.007896, 2.02756], [6.831487, 0.010179, 3.088345], [8.374814, 7.989168, 3.970133], [5.909143, 7.018211, 13.304156], [7.424472, 5.01302, 12.392567], [7.426292, 8.038344, 11.364323], [5.842983, 6.019801, 10.359395], [4.257978, 4.027384, 9.384239], [7.427011, 7.019441, 8.369477], [5.837825, 5.035059, 7.354189], [5.915934, 8.036357, 6.421552], [7.127832, 5.981994, 5.204698], [8.711886, 4.038629, 14.535892], [0.423474, 2.002834, 15.769725], [0.492527, 5.007633, 16.682612], [8.41255, 3.021305, 17.703011], [6.827113, 0.999503, 0.044111], [0.488746, 4.015337, 1.016053], [8.421813, 2.009538, 2.021281], [8.415408, 5.021424, 3.045574], [0.427065, 3.026939, 3.966345], [7.493232, 2.00599, 13.303549], [9.008639, 0.001452, 12.39046], [9.010074, 3.02774, 11.367534], [7.427442, 1.008191, 10.357093], [5.843631, 9.037476, 9.376838], [9.009249, 2.007491, 8.37437], [7.424052, 0.024883, 7.337761], [7.490671, 3.035549, 6.437383], [8.729695, 1.014037, 5.214158], [0.788479, 9.051458, 14.538909], [2.006479, 7.013665, 15.764989], [2.077883, -0.003088, 16.684524], [0.490043, 8.03241, 17.70806], [8.412093, 6.008248, 0.0365], [2.073193, 9.030105, 1.019843], [0.495447, 7.00451, 2.020854], [0.491527, 0.012059, 3.059585], [2.010308, 8.027007, 3.964817], [9.078142, 7.01858, 13.304663], [1.086507, 5.012993, 12.393005], [1.088187, 8.038612, 11.365557], [9.011391, 6.01937, 10.359712], [7.427445, 4.028053, 9.38279], [1.089598, 7.018085, 8.373295], [9.008735, 5.033657, 7.351041], [9.089252, 8.035845, 6.434543], [0.789242, 5.994537, 5.198117]]}}, {"cell": "clean Σ5(210) tilt boundary", "k_mesh": [4, 5, 2], "energy_eV": -873348.3189772194, "stress_GPa": [[3.3706, -0.0, -0.0], [-0.0, 5.5311, -0.2072], [-0.0, -0.2072, -0.4242]], "total_site_moment_bohr_magnetons": 0.0, "start_made_by": "relaxation in the learned potential PET-OMat", "start_angstrom": {"symbols": ["W", "W", "W", "W", "W", "W", "W", "W", "W", "W", "W", "W", "W", "W", "W", "W", "W", "W", "W", "W", "W", "W", "W", "W", "W", "W", "W", "W", "W", "W", "W", "W", "W", "W", "W", "W", "W", "W", "W", "W", "W", "W", "W", "W", "W", "W", "W", "W", "W", "W", "W", "W", "W", "W", "W", "W", "W", "W", "W", "W", "W", "W", "W", "W", "W", "W", "W", "W", "W", "W", "W", "W", "W", "W", "W", "W", "W", "W", "W", "W", "W", "W", "W", "W"], "cell": [[9.5064, 0.0, 0.0], [0.0, 7.085652, -0.0], [0.0, 3.306638, 20.520443]], "positions": [[3.970209, 3.600212, 15.519647], [0.779628, 8.123897, 16.835357], [2.358479, 5.814654, 17.08991], [0.761426, 3.705088, 18.057112], [2.355851, 8.637612, 18.879548], [0.770476, 6.485884, 19.421484], [2.352271, 4.395196, 20.117152], [0.767871, 5.997324, 0.43363], [2.354876, 3.906635, 1.129298], [0.771451, 1.754907, 1.671234], [2.345826, 6.687431, 2.49367], [0.774079, 4.577866, 3.460872], [2.364028, 2.268622, 3.715425], [8.723409, 6.792307, 5.031135], [2.373225, 8.440734, 14.781387], [0.788469, 6.260238, 14.281491], [2.377151, 4.167662, 13.43645], [0.790632, 9.103131, 12.713477], [2.374877, 6.957608, 12.073892], [0.790309, 4.85036, 11.343354], [2.374733, 2.725587, 10.60598], [0.790333, 7.666932, 9.944802], [2.374709, 5.542159, 9.207428], [0.790477, 3.434911, 8.47689], [2.375032, 1.289388, 7.837305], [0.792751, 6.224857, 7.114332], [2.372869, 4.132281, 6.269291], [0.788825, 1.951785, 5.769395], [7.139009, 3.600212, 15.519647], [3.948428, 8.123897, 16.835357], [5.527279, 5.814654, 17.08991], [3.930226, 3.705088, 18.057112], [5.524651, 8.637612, 18.879548], [3.939276, 6.485884, 19.421484], [5.521071, 4.395196, 20.117152], [3.936671, 5.997324, 0.43363], [5.523676, 3.906635, 1.129298], [3.940251, 1.754907, 1.671234], [5.514626, 6.687431, 2.49367], [3.942879, 4.577866, 3.460872], [5.532828, 2.268622, 3.715425], [2.385809, 6.792307, 5.031135], [5.542025, 8.440734, 14.781387], [3.957269, 6.260238, 14.281491], [5.545951, 4.167662, 13.43645], [3.959432, 9.103131, 12.713477], [5.543677, 6.957608, 12.073892], [3.959109, 4.85036, 11.343354], [5.543533, 2.725587, 10.60598], [3.959133, 7.666932, 9.944802], [5.543509, 5.542159, 9.207428], [3.959277, 3.434911, 8.47689], [5.543832, 1.289388, 7.837305], [3.961551, 6.224857, 7.114332], [5.541669, 4.132281, 6.269291], [3.957625, 1.951785, 5.769395], [0.801409, 3.600212, 15.519647], [7.117228, 8.123897, 16.835357], [8.696079, 5.814654, 17.08991], [7.099026, 3.705088, 18.057112], [8.693451, 8.637612, 18.879548], [7.108076, 6.485884, 19.421484], [8.689871, 4.395196, 20.117152], [7.105471, 5.997324, 0.43363], [8.692476, 3.906635, 1.129298], [7.109051, 1.754907, 1.671234], [8.683426, 6.687431, 2.49367], [7.111679, 4.577866, 3.460872], [8.701628, 2.268622, 3.715425], [5.554609, 6.792307, 5.031135], [8.710825, 8.440734, 14.781387], [7.126069, 6.260238, 14.281491], [8.714751, 4.167662, 13.43645], [7.128232, 9.103131, 12.713477], [8.712477, 6.957608, 12.073892], [7.127909, 4.85036, 11.343354], [8.712333, 2.725587, 10.60598], [7.127933, 7.666932, 9.944802], [8.712309, 5.542159, 9.207428], [7.128077, 3.434911, 8.47689], [8.712632, 1.289388, 7.837305], [7.130351, 6.224857, 7.114332], [8.710469, 4.132281, 6.269291], [7.126425, 1.951785, 5.769395]]}, "relaxed_by_dft_angstrom": {"symbols": ["W", "W", "W", "W", "W", "W", "W", "W", "W", "W", "W", "W", "W", "W", "W", "W", "W", "W", "W", "W", "W", "W", "W", "W", "W", "W", "W", "W", "W", "W", "W", "W", "W", "W", "W", "W", "W", "W", "W", "W", "W", "W", "W", "W", "W", "W", "W", "W", "W", "W", "W", "W", "W", "W", "W", "W", "W", "W", "W", "W", "W", "W", "W", "W", "W", "W", "W", "W", "W", "W", "W", "W", "W", "W", "W", "W", "W", "W", "W", "W", "W", "W", "W", "W"], "cell": [[9.5064, 0.0, 0.0], [0.0, 7.085652, 0.0], [0.0, 3.306638, 20.520443]], "positions": [[3.996915, 3.588903, 15.539296], [0.775267, 8.171619, 16.817255], [2.34788, 5.810677, 17.122332], [0.736823, 3.701571, 18.064305], [2.341086, 8.6205, 18.886133], [0.757346, 6.487982, 19.422564], [2.335511, 4.38627, 20.125752], [0.751111, 6.006249, 0.42503], [2.341746, 3.904537, 1.128218], [0.756686, 1.772019, 1.664649], [2.321223, 6.690948, 2.486477], [0.76348, 4.581842, 3.42845], [2.359667, 2.2209, 3.733527], [8.750115, 6.803617, 5.011486], [2.380183, 8.383916, 14.762069], [0.794782, 6.221426, 14.262288], [2.389247, 4.145923, 13.441897], [0.799712, 9.100869, 12.711982], [2.382005, 6.95183, 12.055969], [0.797826, 4.84338, 11.342468], [2.383155, 2.723658, 10.603787], [0.798755, 7.668861, 9.946995], [2.382226, 5.549139, 9.208314], [0.797605, 3.440689, 8.494813], [2.384112, 1.29165, 7.8388], [0.804847, 6.246596, 7.108885], [2.379182, 4.171093, 6.288494], [0.795783, 2.008603, 5.788713], [7.165715, 3.588903, 15.539296], [3.944067, 8.171619, 16.817255], [5.51668, 5.810677, 17.122332], [3.905623, 3.701571, 18.064305], [5.509886, 8.6205, 18.886133], [3.926146, 6.487982, 19.422564], [5.504311, 4.38627, 20.125752], [3.919911, 6.006249, 0.42503], [5.510546, 3.904537, 1.128218], [3.925486, 1.772019, 1.664649], [5.490023, 6.690948, 2.486477], [3.93228, 4.581842, 3.42845], [5.528467, 2.2209, 3.733527], [2.412515, 6.803617, 5.011486], [5.548983, 8.383916, 14.762069], [3.963582, 6.221426, 14.262288], [5.558047, 4.145923, 13.441897], [3.968512, 9.100869, 12.711982], [5.550805, 6.95183, 12.055969], [3.966626, 4.84338, 11.342468], [5.551955, 2.723658, 10.603787], [3.967555, 7.668861, 9.946995], [5.551026, 5.549139, 9.208314], [3.966405, 3.440689, 8.494813], [5.552912, 1.29165, 7.8388], [3.973647, 6.246596, 7.108885], [5.547982, 4.171093, 6.288494], [3.964583, 2.008603, 5.788713], [0.828115, 3.588903, 15.539296], [7.112867, 8.171619, 16.817255], [8.68548, 5.810677, 17.122332], [7.074423, 3.701571, 18.064305], [8.678686, 8.6205, 18.886133], [7.094946, 6.487982, 19.422564], [8.673111, 4.38627, 20.125752], [7.088711, 6.006249, 0.42503], [8.679346, 3.904537, 1.128218], [7.094286, 1.772019, 1.664649], [8.658823, 6.690948, 2.486477], [7.10108, 4.581842, 3.42845], [8.697267, 2.2209, 3.733527], [5.581315, 6.803617, 5.011486], [8.717783, 8.383916, 14.762069], [7.132382, 6.221426, 14.262288], [8.726847, 4.145923, 13.441897], [7.137312, 9.100869, 12.711982], [8.719605, 6.95183, 12.055969], [7.135426, 4.84338, 11.342468], [8.720755, 2.723658, 10.603787], [7.136355, 7.668861, 9.946995], [8.719826, 5.549139, 9.208314], [7.135205, 3.440689, 8.494813], [8.721712, 1.29165, 7.8388], [7.142447, 6.246596, 7.108885], [8.716782, 4.171093, 6.288494], [7.133383, 2.008603, 5.788713]]}}, {"cell": "Σ5(210) tilt boundary with one Ta", "site": "in place of one W, 0.1 Å from site 7, 14 neighbours at 2.74–3.33 Å and the next at 4.12", "energy_from_the_grain_eV": -0.241, "k_mesh": [4, 5, 2], "energy_eV": -872896.0723580064, "stress_GPa": [[3.451, -0.0821, 0.0191], [-0.0821, 4.9763, -0.3349], [0.0191, -0.3349, -0.8041]], "total_site_moment_bohr_magnetons": 0.0, "start_made_by": "relaxation in the learned potential PET-OMat", "start_angstrom": {"symbols": ["W", "W", "W", "W", "W", "W", "W", "W", "W", "W", "W", "W", "W", "W", "W", "W", "W", "W", "W", "W", "W", "W", "W", "W", "W", "W", "Ta", "W", "W", "W", "W", "W", "W", "W", "W", "W", "W", "W", "W", "W", "W", "W", "W", "W", "W", "W", "W", "W", "W", "W", "W", "W", "W", "W", "W", "W", "W", "W", "W", "W", "W", "W", "W", "W", "W", "W", "W", "W", "W", "W", "W", "W", "W", "W", "W", "W", "W", "W", "W", "W", "W", "W", "W", "W"], "cell": [[9.5064, 0.0, 0.0], [0.0, 7.085652, 0.0], [0.0, 3.306638, 20.520443]], "positions": [[4.011776, 3.588459, 15.546545], [0.777416, 8.16856, 16.822469], [2.345956, 5.80478, 17.119164], [0.73037, 3.695569, 18.067706], [2.338667, 8.612359, 18.890061], [0.753674, 6.478617, 19.422557], [2.330965, 4.376652, 20.128796], [0.745417, 5.997271, 0.42605], [2.338538, 3.890083, 1.12724], [0.752199, 1.762169, 1.665433], [2.313548, 6.676894, 2.481775], [0.753922, 4.566549, 3.41505], [2.359328, 2.195505, 3.741069], [8.760932, 6.802432, 5.018625], [2.385821, 8.389266, 14.769699], [0.80056, 6.228992, 14.271056], [2.396977, 4.155676, 13.457873], [0.806441, 9.108687, 12.7227], [2.387836, 6.958809, 12.063963], [0.804433, 4.85149, 11.356649], [2.389177, 2.731663, 10.617856], [0.805446, 7.676307, 9.961651], [2.387972, 5.555257, 9.211854], [0.794759, 3.445513, 8.513344], [2.390024, 1.315155, 7.844233], [0.801256, 6.270316, 7.130903], [2.382027, 4.198071, 6.226775], [0.785534, 2.00164, 5.78917], [7.17822, 3.589537, 15.546533], [3.945648, 8.168494, 16.822614], [5.514876, 5.80622, 17.121922], [3.898367, 3.69555, 18.067673], [5.507602, 8.613928, 18.889463], [3.922544, 6.478604, 19.422559], [5.499792, 4.377878, 20.128626], [3.916251, 5.997428, 0.426058], [5.507756, 3.89606, 1.125886], [3.922975, 1.762427, 1.665579], [5.481804, 6.686598, 2.490681], [3.936764, 4.567463, 3.414698], [5.533396, 2.224711, 3.732781], [2.423399, 6.822028, 5.008157], [5.554865, 8.388916, 14.769987], [3.969705, 6.228996, 14.271101], [5.565616, 4.153927, 13.453905], [3.974404, 9.108652, 12.72255], [5.556272, 6.959666, 12.066333], [3.971787, 4.851399, 11.356482], [5.556981, 2.731085, 10.613528], [3.972589, 7.676289, 9.961463], [5.559238, 5.55667, 9.224522], [3.980502, 3.445381, 8.513616], [5.560978, 1.295192, 7.850978], [3.989678, 6.269245, 7.130358], [5.553577, 4.174352, 6.307424], [3.98317, 2.002791, 5.789713], [0.838265, 3.588332, 15.546324], [7.114614, 8.169224, 16.822646], [8.683667, 5.806047, 17.12119], [7.067507, 3.696058, 18.0674], [8.676134, 8.613933, 18.889321], [7.091244, 6.479768, 19.422874], [8.668577, 4.377845, 20.128387], [7.084226, 5.998608, 0.429019], [8.675594, 3.896005, 1.12593], [7.09083, 1.764522, 1.665229], [8.651749, 6.686395, 2.490601], [7.098165, 4.581681, 3.428116], [8.691883, 2.224038, 3.732581], [5.591607, 6.803315, 5.019025], [8.723155, 8.389002, 14.770173], [7.138369, 6.227729, 14.271517], [8.734599, 4.153954, 13.454006], [7.143646, 9.106987, 12.723298], [8.725731, 6.959567, 12.0663], [7.141399, 4.850067, 11.355556], [8.728156, 2.731032, 10.613535], [7.142146, 7.675452, 9.959456], [8.723183, 5.556534, 9.2247], [7.140962, 3.448252, 8.507134], [8.725156, 1.294941, 7.850957], [7.148933, 6.255297, 7.121925], [8.718738, 4.174233, 6.306632], [7.137527, 2.010434, 5.795445]]}, "relaxed_by_dft_angstrom": {"symbols": ["W", "W", "W", "W", "W", "W", "W", "W", "W", "W", "W", "W", "W", "W", "W", "W", "W", "W", "W", "W", "W", "W", "W", "W", "W", "W", "Ta", "W", "W", "W", "W", "W", "W", "W", "W", "W", "W", "W", "W", "W", "W", "W", "W", "W", "W", "W", "W", "W", "W", "W", "W", "W", "W", "W", "W", "W", "W", "W", "W", "W", "W", "W", "W", "W", "W", "W", "W", "W", "W", "W", "W", "W", "W", "W", "W", "W", "W", "W", "W", "W", "W", "W", "W", "W"], "cell": [[9.5064, 0.0, 0.0], [0.0, 7.085652, 0.0], [0.0, 3.306638, 20.520443]], "positions": [[4.17461, 3.598001, 15.570953], [0.741455, 8.158143, 16.822006], [2.277545, 5.823257, 17.117528], [0.558588, 3.697344, 18.067946], [2.23106, 8.622191, 18.883649], [0.647101, 6.484782, 19.430549], [2.203565, 4.38364, 20.127478], [0.618253, 6.000067, 0.427378], [2.231943, 3.895284, 1.11983], [0.64591, 1.761116, 1.670837], [2.14252, 6.685277, 2.483395], [0.683278, 4.555752, 3.410771], [2.331698, 2.216479, 3.743418], [8.943472, 6.768797, 4.993431], [2.432506, 8.39322, 14.76485], [0.847109, 6.216439, 14.275486], [2.48314, 4.148013, 13.453076], [0.876352, 9.106111, 12.723507], [2.45178, 6.954188, 12.065983], [0.86908, 4.84883, 11.357125], [2.458199, 2.729452, 10.617022], [0.874487, 7.675424, 9.963795], [2.453888, 5.552475, 9.212746], [0.858563, 3.445863, 8.511299], [2.46003, 1.313202, 7.84404], [0.886203, 6.279759, 7.144185], [2.420677, 4.206696, 6.225728], [0.833931, 1.982697, 5.78824], [7.343829, 3.600749, 15.571196], [3.911385, 8.159855, 16.822013], [5.446068, 5.823911, 17.121176], [3.727269, 3.697749, 18.067233], [5.400204, 8.623688, 18.883903], [3.815781, 6.484886, 19.428767], [5.372467, 4.3855, 20.127238], [3.789161, 6.001198, 0.426558], [5.400237, 3.900304, 1.119439], [3.816879, 1.763771, 1.66952], [5.312876, 6.695155, 2.492142], [3.866418, 4.564996, 3.411578], [5.501773, 2.240392, 3.735379], [2.590524, 6.808347, 4.983893], [5.601455, 8.393825, 14.764923], [4.016133, 6.217335, 14.2752], [5.651723, 4.1461, 13.449645], [4.043936, 9.105949, 12.72276], [5.619861, 6.954418, 12.06722], [4.036688, 4.848922, 11.356854], [5.626277, 2.727988, 10.613159], [4.041866, 7.674151, 9.961668], [5.623351, 5.553421, 9.224303], [4.044221, 3.44376, 8.513129], [5.630689, 1.292551, 7.849954], [4.074142, 6.270967, 7.131972], [5.597754, 4.180333, 6.303044], [4.029757, 1.991724, 5.792086], [1.005795, 3.596835, 15.571798], [7.079869, 8.15915, 16.821638], [8.615347, 5.822762, 17.119811], [6.896521, 3.69799, 18.066829], [8.568129, 8.622638, 18.884245], [6.984631, 6.485662, 19.431031], [8.541367, 4.385168, 20.127432], [6.956643, 6.001804, 0.430996], [8.568746, 3.899264, 1.121698], [6.983767, 1.765388, 1.671294], [8.479502, 6.691052, 2.491882], [7.025492, 4.561609, 3.423775], [8.661329, 2.227025, 3.735635], [5.762872, 6.785582, 4.997741], [8.769786, 8.393843, 14.76531], [7.184838, 6.21515, 14.275687], [8.820657, 4.145984, 13.449446], [7.213405, 9.104465, 12.72348], [8.789486, 6.954067, 12.068028], [7.205854, 4.847658, 11.354502], [8.796945, 2.727708, 10.613247], [7.211091, 7.673585, 9.960417], [8.787634, 5.553365, 9.226297], [7.204194, 3.44717, 8.505093], [8.795299, 1.293326, 7.849845], [7.236108, 6.259444, 7.127409], [8.765114, 4.179868, 6.300689], [7.185406, 1.999474, 5.797277]]}}, {"cell": "Σ5(210) tilt boundary with one Ta", "site": "in place of one W, 0.3 Å from site 1, 13 neighbours at 2.58–3.61 Å and the next at 3.94", "energy_from_the_grain_eV": -0.106, "k_mesh": [4, 5, 2], "energy_eV": -872895.9342440398, "stress_GPa": [[3.4679, -0.0059, 0.1552], [-0.0059, 4.9294, -0.5727], [0.1552, -0.5727, -1.0745]], "total_site_moment_bohr_magnetons": 0.0, "start_made_by": "relaxation in the learned potential PET-OMat", "start_angstrom": {"symbols": ["W", "W", "W", "W", "W", "W", "W", "W", "W", "W", "W", "W", "W", "W", "W", "W", "W", "W", "W", "W", "W", "W", "W", "W", "W", "W", "W", "W", "Ta", "W", "W", "W", "W", "W", "W", "W", "W", "W", "W", "W", "W", "W", "W", "W", "W", "W", "W", "W", "W", "W", "W", "W", "W", "W", "W", "W", "W", "W", "W", "W", "W", "W", "W", "W", "W", "W", "W", "W", "W", "W", "W", "W", "W", "W", "W", "W", "W", "W", "W", "W", "W", "W", "W", "W"], "cell": [[9.5064, 0.0, 0.0], [0.0, 7.085652, 0.0], [0.0, 3.306638, 20.520443]], "positions": [[3.977621, 3.588892, 15.531577], [0.775113, 8.192543, 16.821405], [2.343828, 5.818592, 17.120643], [0.705748, 3.716575, 18.060503], [2.334022, 8.634237, 18.889884], [0.749855, 6.500876, 19.429836], [2.325226, 4.396863, 20.128802], [0.741481, 6.017393, 0.43068], [2.333529, 3.915074, 1.13439], [0.75263, 1.783835, 1.675168], [2.307698, 6.701931, 2.489591], [0.758507, 4.593536, 3.437583], [2.357302, 2.232658, 3.741097], [8.759199, 6.808884, 5.017147], [2.389597, 8.363635, 14.759311], [0.800663, 6.212701, 14.26521], [2.402584, 4.133483, 13.425264], [0.812524, 9.088609, 12.70805], [2.391343, 6.940055, 12.054244], [0.804599, 4.833683, 11.342279], [2.392555, 2.713098, 10.600278], [0.807339, 7.658851, 9.945914], [2.390369, 5.541668, 9.205361], [0.805043, 3.433935, 8.497206], [2.391279, 1.285265, 7.839955], [0.813011, 6.240635, 7.109223], [2.384365, 4.169408, 6.292511], [0.800108, 2.005131, 5.793455], [7.215746, 3.591334, 15.599891], [3.946512, 8.186589, 16.820824], [5.507481, 5.813388, 17.154793], [3.903816, 3.713628, 18.059588], [5.502537, 8.627663, 18.895919], [3.915413, 6.498912, 19.430128], [5.488511, 4.397703, 20.149977], [3.908535, 6.016717, 0.431895], [5.500305, 3.914901, 1.141355], [3.913479, 1.783338, 1.676098], [5.472886, 6.702758, 2.493954], [3.925562, 4.592896, 3.436586], [5.524454, 2.233227, 3.7429], [2.423982, 6.808412, 5.013915], [5.552913, 8.368795, 14.759395], [3.974959, 6.21621, 14.263566], [5.56245, 4.141441, 13.43931], [3.977381, 9.089855, 12.708416], [5.560424, 6.945988, 12.049047], [3.97862, 4.833926, 11.343326], [5.561783, 2.714296, 10.60308], [3.975744, 7.659085, 9.94622], [5.559556, 5.541502, 9.207872], [3.974175, 3.433991, 8.497542], [5.559926, 1.285556, 7.840553], [3.98126, 6.24105, 7.110113], [5.552823, 4.169263, 6.293274], [3.968369, 2.00555, 5.793701], [0.89273, 3.594387, 15.535991], [7.109966, 8.149211, 16.819604], [8.687105, 5.821251, 17.161985], [7.054589, 3.716344, 18.156746], [8.668535, 8.631199, 18.893931], [7.086064, 6.50735, 19.452582], [8.667839, 4.398546, 20.14949], [7.078459, 6.012524, 0.44666], [8.673428, 3.915704, 1.140937], [7.086744, 1.78172, 1.682019], [8.64959, 6.702829, 2.493983], [7.095354, 4.59242, 3.447037], [8.697184, 2.23331, 3.742708], [5.592765, 6.808548, 5.017064], [8.736402, 8.35736, 14.756859], [7.139598, 6.212611, 14.240447], [8.750327, 4.137735, 13.433011], [7.147896, 9.099156, 12.71911], [8.7278, 6.944001, 12.047463], [7.143669, 4.834082, 11.337888], [8.729306, 2.713619, 10.601854], [7.144632, 7.661899, 9.94771], [8.727344, 5.541055, 9.207409], [7.142793, 3.43364, 8.495981], [8.728984, 1.285121, 7.840128], [7.150178, 6.241205, 7.11051], [8.722142, 4.168976, 6.293133], [7.137326, 2.005639, 5.7927]]}, "relaxed_by_dft_angstrom": {"symbols": ["W", "W", "W", "W", "W", "W", "W", "W", "W", "W", "W", "W", "W", "W", "W", "W", "W", "W", "W", "W", "W", "W", "W", "W", "W", "W", "W", "W", "Ta", "W", "W", "W", "W", "W", "W", "W", "W", "W", "W", "W", "W", "W", "W", "W", "W", "W", "W", "W", "W", "W", "W", "W", "W", "W", "W", "W", "W", "W", "W", "W", "W", "W", "W", "W", "W", "W", "W", "W", "W", "W", "W", "W", "W", "W", "W", "W", "W", "W", "W", "W", "W", "W", "W", "W"], "cell": [[9.5064, 0.0, 0.0], [0.0, 7.085652, 0.0], [0.0, 3.306638, 20.520443]], "positions": [[4.128412, 3.590438, 15.548665], [0.737622, 8.188956, 16.816265], [2.281688, 5.855052, 17.133699], [0.561216, 3.736813, 18.069216], [2.232786, 8.659008, 18.882581], [0.648206, 6.524697, 19.439379], [2.21128, 4.418293, 20.135704], [0.624543, 6.032407, 0.42878], [2.236654, 3.932257, 1.131477], [0.654069, 1.790759, 1.679043], [2.153894, 6.712252, 2.495463], [0.697828, 4.585972, 3.437171], [2.326978, 2.243643, 3.740279], [8.911305, 6.797544, 4.995055], [2.430599, 8.362551, 14.751929], [0.843223, 6.18616, 14.273156], [2.481961, 4.116175, 13.414687], [0.876444, 9.076612, 12.70711], [2.450222, 6.930005, 12.053557], [0.864023, 4.825008, 11.341057], [2.455634, 2.703369, 10.595976], [0.869513, 7.650694, 9.944234], [2.448364, 5.533894, 9.203617], [0.862385, 3.429575, 8.495284], [2.453645, 1.277868, 7.837785], [0.889022, 6.237693, 7.110583], [2.426304, 4.168132, 6.28732], [0.842819, 1.994704, 5.798177], [7.413425, 3.575228, 15.634215], [3.915946, 8.186672, 16.815316], [5.44437, 5.828483, 17.164907], [3.735335, 3.728396, 18.060382], [5.401653, 8.651566, 18.892408], [3.819178, 6.520274, 19.435645], [5.37651, 4.416195, 20.148057], [3.79159, 6.030385, 0.434031], [5.403628, 3.930029, 1.139711], [3.817634, 1.793278, 1.679648], [5.318382, 6.715173, 2.497898], [3.865102, 4.585444, 3.444947], [5.493316, 2.246379, 3.744306], [2.562421, 6.797207, 4.996128], [5.597428, 8.375876, 14.756116], [4.013215, 6.198546, 14.261875], [5.649672, 4.123261, 13.430464], [4.041251, 9.081575, 12.706784], [5.618026, 6.933497, 12.052435], [4.038125, 4.825417, 11.34055], [5.624203, 2.704992, 10.599216], [4.037983, 7.65105, 9.943994], [5.617517, 5.533884, 9.205965], [4.031864, 3.429176, 8.494388], [5.62215, 1.279121, 7.837737], [4.05812, 6.236883, 7.107433], [5.596237, 4.169071, 6.287223], [4.010148, 1.992573, 5.797383], [1.055428, 3.603593, 15.576283], [7.06799, 8.104329, 16.816077], [8.628693, 5.860248, 17.175871], [6.900239, 3.725115, 18.153952], [8.56027, 8.662684, 18.878862], [6.987153, 6.521966, 19.465033], [8.550954, 4.417164, 20.148698], [6.962692, 6.023213, 0.44976], [8.576653, 3.931392, 1.134718], [6.989456, 1.790109, 1.689455], [8.492556, 6.712226, 2.500424], [7.036219, 4.580541, 3.461941], [8.66799, 2.246412, 3.742692], [5.736202, 6.800636, 4.995889], [8.780518, 8.336863, 14.743384], [7.187553, 6.189291, 14.244873], [8.825044, 4.111259, 13.42283], [7.210203, 9.084524, 12.713675], [8.786132, 6.9275, 12.044348], [7.202009, 4.824525, 11.3337], [8.792033, 2.704094, 10.59728], [7.20634, 7.652403, 9.94428], [8.785694, 5.532966, 9.204223], [7.199792, 3.428667, 8.492055], [8.791534, 1.27888, 7.837251], [7.226767, 6.237997, 7.108183], [8.764077, 4.169493, 6.287081], [7.180234, 1.99321, 5.795512]]}}, {"cell": "Σ5(210) tilt boundary with one Ta", "site": "in place of one W, 0.1 Å from site 10, with like sites only 2.83 Å apart, 14 neighbours at 2.73–3.21 Å and the next at 4.37", "energy_from_the_grain_eV": -0.025, "k_mesh": [4, 5, 2], "energy_eV": -872895.8578193287, "stress_GPa": [[3.2924, -0.0151, 0.0197], [-0.0151, 5.0093, -0.2816], [0.0197, -0.2816, -0.5665]], "total_site_moment_bohr_magnetons": 0.0, "start_made_by": "relaxation in the learned potential PET-OMat", "start_angstrom": {"symbols": ["W", "W", "W", "W", "W", "Ta", "W", "W", "W", "W", "W", "W", "W", "W", "W", "W", "W", "W", "W", "W", "W", "W", "W", "W", "W", "W", "W", "W", "W", "W", "W", "W", "W", "W", "W", "W", "W", "W", "W", "W", "W", "W", "W", "W", "W", "W", "W", "W", "W", "W", "W", "W", "W", "W", "W", "W", "W", "W", "W", "W", "W", "W", "W", "W", "W", "W", "W", "W", "W", "W", "W", "W", "W", "W", "W", "W", "W", "W", "W", "W", "W", "W", "W", "W"], "cell": [[9.5064, 0.0, 0.0], [0.0, 7.085652, 0.0], [0.0, 3.306638, 20.520443]], "positions": [[4.015358, 3.585885, 15.543938], [0.777537, 8.186332, 16.820832], [2.357704, 5.799239, 17.075755], [0.730308, 3.694839, 18.060751], [2.348339, 8.622736, 18.883876], [0.754887, 6.474597, 19.402223], [2.342144, 4.366756, 20.140588], [0.747134, 5.996498, 0.431644], [2.349357, 3.905277, 1.150279], [0.754109, 1.770696, 1.67046], [2.314101, 6.689965, 2.497126], [0.761366, 4.579416, 3.443882], [2.359412, 2.215117, 3.744377], [8.758001, 6.803781, 5.020334], [2.38698, 8.390551, 14.766267], [0.800446, 6.233252, 14.268437], [2.397669, 4.156912, 13.456102], [0.805697, 9.108733, 12.718631], [2.387498, 6.958779, 12.062288], [0.803388, 4.849461, 11.35183], [2.388611, 2.730236, 10.61213], [0.804105, 7.674678, 9.954935], [2.387388, 5.553847, 9.217018], [0.802687, 3.445847, 8.502837], [2.389248, 1.296339, 7.847836], [0.810398, 6.252189, 7.120501], [2.383007, 4.176104, 6.295987], [0.799187, 2.011888, 5.79855], [7.171233, 3.58518, 15.543961], [3.950802, 8.165523, 16.818053], [5.516286, 5.805942, 17.131992], [3.902299, 3.694093, 18.06661], [5.507759, 8.614341, 18.891254], [3.926741, 6.479934, 19.427845], [5.500628, 4.378804, 20.133895], [3.917604, 6.004258, 0.430515], [5.508001, 3.898329, 1.135313], [3.924567, 1.767412, 1.675207], [5.483465, 6.688594, 2.492923], [3.929457, 4.580022, 3.428918], [5.528487, 2.221202, 3.743357], [2.419483, 6.803899, 5.020399], [5.554545, 8.387842, 14.764023], [3.969936, 6.228542, 14.267086], [5.565219, 4.153342, 13.448666], [3.974001, 9.107445, 12.717119], [5.55629, 6.957694, 12.0613], [3.971632, 4.848785, 11.350225], [5.557645, 2.729559, 10.610555], [3.972873, 7.674202, 9.954421], [5.5564, 5.553693, 9.217031], [3.971434, 3.445693, 8.502494], [5.557936, 1.295976, 7.847582], [3.979495, 6.251956, 7.118857], [5.55173, 4.176954, 6.297145], [3.968185, 2.012084, 5.798058], [0.83939, 3.586776, 15.536893], [7.110186, 8.165293, 16.818078], [8.675461, 5.797659, 17.075231], [7.065867, 3.693572, 18.067099], [8.666969, 8.622564, 18.883998], [7.088306, 6.479858, 19.427915], [8.659248, 4.366851, 20.14035], [7.083208, 6.004101, 0.430666], [8.667037, 3.905331, 1.15038], [7.089598, 1.767333, 1.675177], [8.652771, 6.690374, 2.497243], [7.099733, 4.58068, 3.428838], [8.697828, 2.214981, 3.744125], [5.590456, 6.803946, 5.018361], [8.722041, 8.390127, 14.766358], [7.137442, 6.228422, 14.266611], [8.732937, 4.156933, 13.456059], [7.143849, 9.107329, 12.717114], [8.725115, 6.95864, 12.062183], [7.141516, 4.84879, 11.350242], [8.726763, 2.730214, 10.61223], [7.141696, 7.674073, 9.954409], [8.725377, 5.553811, 9.217201], [7.140442, 3.44575, 8.502553], [8.72666, 1.296328, 7.847886], [7.147856, 6.252014, 7.119327], [8.7207, 4.176041, 6.295988], [7.136818, 2.012437, 5.79798]]}, "relaxed_by_dft_angstrom": {"symbols": ["W", "W", "W", "W", "W", "Ta", "W", "W", "W", "W", "W", "W", "W", "W", "W", "W", "W", "W", "W", "W", "W", "W", "W", "W", "W", "W", "W", "W", "W", "W", "W", "W", "W", "W", "W", "W", "W", "W", "W", "W", "W", "W", "W", "W", "W", "W", "W", "W", "W", "W", "W", "W", "W", "W", "W", "W", "W", "W", "W", "W", "W", "W", "W", "W", "W", "W", "W", "W", "W", "W", "W", "W", "W", "W", "W", "W", "W", "W", "W", "W", "W", "W", "W", "W"], "cell": [[9.5064, 0.0, 0.0], [0.0, 7.085652, 0.0], [0.0, 3.306638, 20.520443]], "positions": [[4.158436, 3.603004, 15.568002], [0.744224, 8.19441, 16.822664], [2.301071, 5.823215, 17.083738], [0.567612, 3.71061, 18.058466], [2.247747, 8.639621, 18.876193], [0.656664, 6.488645, 19.416042], [2.225541, 4.379939, 20.138568], [0.62949, 6.006391, 0.428543], [2.248819, 3.914677, 1.14614], [0.654029, 1.773967, 1.676305], [2.153364, 6.695583, 2.499965], [0.69525, 4.573805, 3.449419], [2.329233, 2.227073, 3.744943], [8.91154, 6.79748, 4.999842], [2.43039, 8.392327, 14.76399], [0.844673, 6.218149, 14.270005], [2.476261, 4.139588, 13.439698], [0.87005, 9.099453, 12.718086], [2.446897, 6.948516, 12.063532], [0.863257, 4.842502, 11.347789], [2.452871, 2.721532, 10.608477], [0.868418, 7.667638, 9.95368], [2.447985, 5.547685, 9.215067], [0.861959, 3.441597, 8.501025], [2.454343, 1.289378, 7.845713], [0.891186, 6.248776, 7.11803], [2.427795, 4.176257, 6.294856], [0.844425, 2.002709, 5.801947], [7.337152, 3.583972, 15.572804], [3.924092, 8.162436, 16.816664], [5.456516, 5.827224, 17.130581], [3.745802, 3.703072, 18.066207], [5.408067, 8.626194, 18.888298], [3.825214, 6.493111, 19.436654], [5.381943, 4.393434, 20.13245], [3.798131, 6.012896, 0.431995], [5.408857, 3.90713, 1.133801], [3.823517, 1.770743, 1.681147], [5.324685, 6.697699, 2.491707], [3.861916, 4.572611, 3.43121], [5.496573, 2.23321, 3.743645], [2.574062, 6.795017, 4.998041], [5.598092, 8.390417, 14.760219], [4.011592, 6.210136, 14.273782], [5.645882, 4.139057, 13.447263], [4.038837, 9.098857, 12.71725], [5.615617, 6.947146, 12.063144], [4.032865, 4.841931, 11.348516], [5.621729, 2.722193, 10.609325], [4.037458, 7.667302, 9.95343], [5.616775, 5.547594, 9.213809], [4.030935, 3.441786, 8.500598], [5.622772, 1.289913, 7.845582], [4.060394, 6.2491, 7.115846], [5.597325, 4.178661, 6.292496], [4.012568, 2.00314, 5.801166], [0.993959, 3.602068, 15.5589], [7.072463, 8.149797, 16.816456], [8.614597, 5.809629, 17.076102], [6.904231, 3.697642, 18.075613], [8.563635, 8.640356, 18.875978], [6.992962, 6.491911, 19.440393], [8.539961, 4.380815, 20.141115], [6.966086, 6.011574, 0.434231], [8.571731, 3.914735, 1.146838], [6.990281, 1.771277, 1.68256], [8.489344, 6.696537, 2.504424], [7.03495, 4.571323, 3.441683], [8.669368, 2.228421, 3.744163], [5.745284, 6.797341, 4.993596], [8.767451, 8.384169, 14.759673], [7.181427, 6.208812, 14.269697], [8.813367, 4.1405, 13.444799], [7.208091, 9.098132, 12.716417], [8.784025, 6.947499, 12.061663], [7.201186, 4.841277, 11.348163], [8.790444, 2.721637, 10.609258], [7.20584, 7.666967, 9.953222], [8.78518, 5.547627, 9.21433], [7.199427, 3.441605, 8.500789], [8.791123, 1.290075, 7.845688], [7.228225, 6.248762, 7.115648], [8.766127, 4.176085, 6.293976], [7.1818, 2.004392, 5.800982]]}}], "run_times": ["r²SCAN equation of state in the DFT code (1 atoms): 12 s on 16 vCPUs (Intel Xeon).", "vibrations with the learned potential PET-OMat (128 atoms): 84 s on 16 vCPUs (AMD EPYC).", "search for sites, and vibrations, with the learned potential PET-OMat, 4 runs (84 to 128 atoms): 129 to 222 s each on 16 vCPUs (AMD EPYC, Intel Xeon).", "r²SCAN relaxation, 10 runs (84 to 128 atoms): 60 to 1,934 s each on 16 vCPUs (AMD EPYC, Intel Xeon).", "search for the boundary's structure with the learned potential PET-OMat, 3 runs (84 to 108 atoms): 39 to 58 s each on 16 vCPUs (AMD EPYC, Intel Xeon).", "r²SCAN relaxation, 4 runs (96 atoms): 114 to 361 s each on 60 vCPUs (AMD EPYC)."]}